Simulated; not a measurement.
{"material": "As in Mo at 700 K", "family": "solutes at the grain boundaries of liners, plugs and other chip metals", "design": {"metal": "Mo", "solute": "As", "kelvin": 700}, "subject": "A solute's segregation to high-angle grain boundaries of a metal", "method": "The DFT code: r²SCAN with PAW at 420 eV and Gaussian smearing of 0.2 eV, extrapolated to none, with spin where the host is Co, and a starting spin on solutes that may keep one. One solute lies in a crystal of 96 to 128 atoms, or at one of three high-angle boundaries in a periodic bicrystal of 80 to 112. The learned potential PET-OMat (or PET-MAD, for Ti, and for O and F in Co, Mo and W) picks up to four sites at each, and DFT relaxes them. The boundaries' widths, the harmonic vibrations and the thermal expansion come from such a potential. White and Coghlan's isotherm combines the sites. Each energy is corrected, from DFT's stress, for the strain that the cell would release if the grain could swell or the boundary widen. The boundary's stiffness is the potential's.", "check_against_measurements": {"summary": "No usable free energy of one solute was found measured in any of these metals, so the checks are on others. On fourteen pairs in Cu, Ni, Al, Pt and Nb, the change between two solutes was 0.28 eV off, against 0.46 for predicting no change, and on ten in Fe it was 0.55 against 0.35, mostly since P and S were 1.1 and 0.7 eV too strong, with nearly every large change in the right direction. The measured values were about 0.6 of ours, so the error grows with the strength. Four pairs in hcp metals were checked, which is too few for a verdict. Ca and Y in Mg (−0.37 and −0.25 eV) were near the −0.32 and −0.27 that we derived from single boundaries' profiles (Mouhib 2024, whose own value from the peak is about −0.16, and Robson 2016). Co and Cr in Zr were too strong by 1.2 and 0.5 eV, against tracer diffusion's −0.07 and 0 (Corvalán Moya 2007), and the cause is unchecked. In an as-grown Ru film, which needn't be at equilibrium, one impurity that segregates in our calculation wasn't enriched at the boundaries (Wang and co-workers). Nothing checks the deepest site or the added volume, and the clean boundaries' energies, which the reports print, failed a check against hot metals, by threefold in W and Mo.", "properties": {"free energy of segregation to the boundaries": {"bar": "unchecked", "least_change_taken_as_resolved": "0.7 eV"}}, "failed": {"a clean boundary's energy": "an error in a change of 0.60 in the logarithm, against a bar of 0.30 and 0.50 for predicting no change"}}, "limits": "Three ordered boundaries stand for a polycrystal's. The sites fill independently, so solutes neither attract nor repel one another, beyond their own images 5 to 10 Å away. Whether the solute would dissolve or precipitate isn't tested. A site is set aside if the boundary rebuilds around it and stays so without the solute. In the small cell one grain can slide about 1 Å towards a solute. Such sites are kept, and their number is rough. A solute with no preference comes out near −0.05 eV, since the sites that are counted can make several monolayers. The boundaries in Ti, hcp Co and Au include twins or other boundaries of low energy, since some that are more general rebuild in the potential. r²SCAN in the DFT code gives hcp Co a fault of −75 mJ/m², against a measured 27 (Korner 1983), and magnetises Pd, which is held nonmagnetic here. The causes are unchecked. A solute with spin starts from one state in each cell, and no lower one is sought. In test cells of non-magnetic metals, of which only Cu's had a grain boundary, other starts lowered none by more than 0.13 eV, except Co in Au (0.7 eV). At the twist boundaries of Ti and hcp Co, the k-mesh lacks some of the cell's symmetry along its long axis, which the DFT code may warn of. The effect wasn't measured.", "values": [{"property": "volume that one dissolved atom adds", "value": -1.604, "unit": "Å³"}, {"property": "free energy of segregation to the boundaries", "value": -1.16, "unit": "eV"}, {"property": "segregation energy at the deepest site that was calculated", "value": -1.666, "unit": "eV"}], "free_energy_of_segregation_eV_by_kelvin": {"400": -1.23, "500": -1.21, "600": -1.187, "700": -1.16, "800": -1.133, "900": -1.107}, "report": "Mo is bcc here, with a = 3.151 Å and a bulk modulus of 271 GPa.\nIn the grain, As (in place of one Mo, 14 neighbours at 2.75–3.14 Å and the next at 4.46) changes the volume by -1.60 Å³, or -10% of one Mo atom's. The learned potential PET-OMat relaxed that cell, and r²SCAN relaxed it further.\nThe energy to move one As from the grain to each site, without vibrations, so that a negative one attracts it. The learned potential PET-OMat picked and first relaxed these sites, and r²SCAN in the DFT code relaxed them further wherever its forces asked for that. A site's number names a place in that clean boundary, and is the same for every solute in this metal. Its count can take in other sites that are nearly alike.\n  Σ3(111) tilt, clean 2.05 J/m² at 0 K:\n    -1.28 eV, counted as 11.6 sites/nm² (in place of one Mo, 0.1 Å from site 1, with like sites only 2.45 Å apart, 11 neighbours at 2.45–3.09 Å and the next at 4.00)\n  Σ5(310) tilt, clean 1.83 J/m² at 0 K:\n    -1.03 eV, counted as 12.7 sites/nm² (in place of one Mo, 0.2 Å from site 2, with like sites only 2.54 Å apart, 6 neighbours at 2.53–2.71 Å and the next at 2.99)\n    -0.89 eV, counted as 6.4 sites/nm² (in place of one Mo, 0.4 Å from site 1, 8 neighbours at 2.58–3.00 Å and the next at 3.19)\n    -0.42 eV, counted as 12.7 sites/nm² (in place of one Mo, 0.0 Å from site 3, 13 neighbours at 2.64–3.19 Å and the next at 4.04)\n    -0.39 eV, counted as 6.4 sites/nm² (interstitial, 8 neighbours at 2.41–2.59 Å and the next at 3.21)\n  Σ5(210) tilt, clean 2.24 J/m² at 0 K:\n    -1.67 eV, counted as 4.5 sites/nm² (interstitial, 10 neighbours at 2.47–3.02 Å and the next at 3.96)\n    -1.35 eV, counted as 4.5 sites/nm² (in place of one Mo, 0.2 Å from site 3, 10 neighbours at 2.55–3.18 Å and the next at 3.38)\n    -1.24 eV, counted as 4.5 sites/nm² (in place of one Mo, 0.2 Å from site 4, 12 neighbours at 2.52–3.38 Å and the next at 3.93)\n    Sites set aside, since the metal stayed rebuilt in the potential once the solute was gone: 2.\nTo the three boundaries together, at 700 K and a quarter of a monolayer, the free energy of segregation is -1.16 eV. It would be -1.28 without the vibrations and thermal expansion, which are the learned potential's, on the structures that it relaxed.", "cells": [{"cell": "clean grain", "k_mesh": [6, 6, 6], "energy_eV": -635852.1504372944, "stress_GPa": [[0.0661, 0.0, -0.0], [0.0, 0.0661, 0.0], [-0.0, 0.0, 0.0661]], "total_site_moment_bohr_magnetons": 0.0, "start_made_by": "the ideal lattice", "start_angstrom": {"symbols": ["Mo", "Mo", "Mo", "Mo", "Mo", "Mo", "Mo", "Mo", "Mo", "Mo", "Mo", "Mo", "Mo", "Mo", "Mo", "Mo", "Mo", "Mo", "Mo", "Mo", "Mo", "Mo", "Mo", "Mo", "Mo", "Mo", "Mo", "Mo", "Mo", "Mo", "Mo", "Mo", "Mo", "Mo", "Mo", "Mo", "Mo", "Mo", "Mo", "Mo", "Mo", "Mo", "Mo", "Mo", "Mo", "Mo", "Mo", "Mo", "Mo", "Mo", "Mo", "Mo", "Mo", "Mo", "Mo", "Mo", "Mo", "Mo", "Mo", "Mo", "Mo", "Mo", "Mo", "Mo", "Mo", "Mo", "Mo", "Mo", "Mo", "Mo", "Mo", "Mo", "Mo", "Mo", "Mo", "Mo", "Mo", "Mo", "Mo", "Mo", "Mo", "Mo", "Mo", "Mo", "Mo", "Mo", "Mo", "Mo", "Mo", "Mo", "Mo", "Mo", "Mo", "Mo", "Mo", "Mo", "Mo", "Mo", "Mo", "Mo", "Mo", "Mo", "Mo", "Mo", "Mo", "Mo", "Mo", "Mo", "Mo", "Mo", "Mo", "Mo", "Mo", "Mo", "Mo", "Mo", "Mo", "Mo", "Mo", "Mo", "Mo", "Mo", "Mo", "Mo", "Mo", "Mo", "Mo", "Mo"], "cell": [[12.6044, 0.0, 0.0], [0.0, 12.6044, 0.0], [0.0, 0.0, 12.6044]], "positions": [[0.0, 0.0, 0.0], [1.57555, 1.57555, 1.57555], [0.0, 0.0, 3.1511], [1.57555, 1.57555, 4.72665], [0.0, 0.0, 6.3022], [1.57555, 1.57555, 7.87775], [0.0, 0.0, 9.4533], [1.57555, 1.57555, 11.02885], [0.0, 3.1511, 0.0], [1.57555, 4.72665, 1.57555], [0.0, 3.1511, 3.1511], [1.57555, 4.72665, 4.72665], [0.0, 3.1511, 6.3022], [1.57555, 4.72665, 7.87775], [0.0, 3.1511, 9.4533], [1.57555, 4.72665, 11.02885], [0.0, 6.3022, 0.0], [1.57555, 7.87775, 1.57555], [0.0, 6.3022, 3.1511], [1.57555, 7.87775, 4.72665], [0.0, 6.3022, 6.3022], [1.57555, 7.87775, 7.87775], [0.0, 6.3022, 9.4533], [1.57555, 7.87775, 11.02885], [0.0, 9.4533, 0.0], [1.57555, 11.02885, 1.57555], [0.0, 9.4533, 3.1511], [1.57555, 11.02885, 4.72665], [0.0, 9.4533, 6.3022], [1.57555, 11.02885, 7.87775], [0.0, 9.4533, 9.4533], [1.57555, 11.02885, 11.02885], [3.1511, 0.0, 0.0], [4.72665, 1.57555, 1.57555], [3.1511, 0.0, 3.1511], [4.72665, 1.57555, 4.72665], [3.1511, 0.0, 6.3022], [4.72665, 1.57555, 7.87775], [3.1511, 0.0, 9.4533], [4.72665, 1.57555, 11.02885], [3.1511, 3.1511, 0.0], [4.72665, 4.72665, 1.57555], [3.1511, 3.1511, 3.1511], [4.72665, 4.72665, 4.72665], [3.1511, 3.1511, 6.3022], [4.72665, 4.72665, 7.87775], [3.1511, 3.1511, 9.4533], [4.72665, 4.72665, 11.02885], [3.1511, 6.3022, 0.0], [4.72665, 7.87775, 1.57555], [3.1511, 6.3022, 3.1511], [4.72665, 7.87775, 4.72665], [3.1511, 6.3022, 6.3022], [4.72665, 7.87775, 7.87775], [3.1511, 6.3022, 9.4533], [4.72665, 7.87775, 11.02885], [3.1511, 9.4533, 0.0], [4.72665, 11.02885, 1.57555], [3.1511, 9.4533, 3.1511], [4.72665, 11.02885, 4.72665], [3.1511, 9.4533, 6.3022], [4.72665, 11.02885, 7.87775], [3.1511, 9.4533, 9.4533], [4.72665, 11.02885, 11.02885], [6.3022, 0.0, 0.0], [7.87775, 1.57555, 1.57555], [6.3022, 0.0, 3.1511], [7.87775, 1.57555, 4.72665], [6.3022, 0.0, 6.3022], [7.87775, 1.57555, 7.87775], [6.3022, 0.0, 9.4533], [7.87775, 1.57555, 11.02885], [6.3022, 3.1511, 0.0], [7.87775, 4.72665, 1.57555], [6.3022, 3.1511, 3.1511], [7.87775, 4.72665, 4.72665], [6.3022, 3.1511, 6.3022], [7.87775, 4.72665, 7.87775], [6.3022, 3.1511, 9.4533], [7.87775, 4.72665, 11.02885], [6.3022, 6.3022, 0.0], [7.87775, 7.87775, 1.57555], [6.3022, 6.3022, 3.1511], [7.87775, 7.87775, 4.72665], [6.3022, 6.3022, 6.3022], [7.87775, 7.87775, 7.87775], [6.3022, 6.3022, 9.4533], [7.87775, 7.87775, 11.02885], [6.3022, 9.4533, 0.0], [7.87775, 11.02885, 1.57555], [6.3022, 9.4533, 3.1511], [7.87775, 11.02885, 4.72665], [6.3022, 9.4533, 6.3022], [7.87775, 11.02885, 7.87775], [6.3022, 9.4533, 9.4533], [7.87775, 11.02885, 11.02885], [9.4533, 0.0, 0.0], [11.02885, 1.57555, 1.57555], [9.4533, 0.0, 3.1511], [11.02885, 1.57555, 4.72665], [9.4533, 0.0, 6.3022], [11.02885, 1.57555, 7.87775], [9.4533, 0.0, 9.4533], [11.02885, 1.57555, 11.02885], [9.4533, 3.1511, 0.0], [11.02885, 4.72665, 1.57555], [9.4533, 3.1511, 3.1511], [11.02885, 4.72665, 4.72665], [9.4533, 3.1511, 6.3022], [11.02885, 4.72665, 7.87775], [9.4533, 3.1511, 9.4533], [11.02885, 4.72665, 11.02885], [9.4533, 6.3022, 0.0], [11.02885, 7.87775, 1.57555], [9.4533, 6.3022, 3.1511], [11.02885, 7.87775, 4.72665], [9.4533, 6.3022, 6.3022], [11.02885, 7.87775, 7.87775], [9.4533, 6.3022, 9.4533], [11.02885, 7.87775, 11.02885], [9.4533, 9.4533, 0.0], [11.02885, 11.02885, 1.57555], [9.4533, 9.4533, 3.1511], [11.02885, 11.02885, 4.72665], [9.4533, 9.4533, 6.3022], [11.02885, 11.02885, 7.87775], [9.4533, 9.4533, 9.4533], [11.02885, 11.02885, 11.02885]]}, "relaxed_by_dft_angstrom": {"symbols": ["Mo", "Mo", "Mo", "Mo", "Mo", "Mo", "Mo", "Mo", "Mo", "Mo", "Mo", "Mo", "Mo", "Mo", "Mo", "Mo", "Mo", "Mo", "Mo", "Mo", "Mo", "Mo", "Mo", "Mo", "Mo", "Mo", "Mo", "Mo", "Mo", "Mo", "Mo", "Mo", "Mo", "Mo", "Mo", "Mo", "Mo", "Mo", "Mo", "Mo", "Mo", "Mo", "Mo", "Mo", "Mo", "Mo", "Mo", "Mo", "Mo", "Mo", "Mo", "Mo", "Mo", "Mo", "Mo", "Mo", "Mo", "Mo", "Mo", "Mo", "Mo", "Mo", "Mo", "Mo", "Mo", "Mo", "Mo", "Mo", "Mo", "Mo", "Mo", "Mo", "Mo", "Mo", "Mo", "Mo", "Mo", "Mo", "Mo", "Mo", "Mo", "Mo", "Mo", "Mo", "Mo", "Mo", "Mo", "Mo", "Mo", "Mo", "Mo", "Mo", "Mo", "Mo", "Mo", "Mo", "Mo", "Mo", "Mo", "Mo", "Mo", "Mo", "Mo", "Mo", "Mo", "Mo", "Mo", "Mo", "Mo", "Mo", "Mo", "Mo", "Mo", "Mo", "Mo", "Mo", "Mo", "Mo", "Mo", "Mo", "Mo", "Mo", "Mo", "Mo", "Mo", "Mo", "Mo", "Mo"], "cell": [[12.6044, 0.0, 0.0], [0.0, 12.6044, 0.0], [0.0, 0.0, 12.6044]], "positions": [[0.0, 0.0, 0.0], [1.57555, 1.57555, 1.57555], [0.0, 0.0, 3.1511], [1.57555, 1.57555, 4.72665], [0.0, 0.0, 6.3022], [1.57555, 1.57555, 7.87775], [0.0, 0.0, 9.4533], [1.57555, 1.57555, 11.02885], [0.0, 3.1511, 0.0], [1.57555, 4.72665, 1.57555], [0.0, 3.1511, 3.1511], [1.57555, 4.72665, 4.72665], [0.0, 3.1511, 6.3022], [1.57555, 4.72665, 7.87775], [0.0, 3.1511, 9.4533], [1.57555, 4.72665, 11.02885], [0.0, 6.3022, 0.0], [1.57555, 7.87775, 1.57555], [0.0, 6.3022, 3.1511], [1.57555, 7.87775, 4.72665], [0.0, 6.3022, 6.3022], [1.57555, 7.87775, 7.87775], [0.0, 6.3022, 9.4533], [1.57555, 7.87775, 11.02885], [0.0, 9.4533, 0.0], [1.57555, 11.02885, 1.57555], [0.0, 9.4533, 3.1511], [1.57555, 11.02885, 4.72665], [0.0, 9.4533, 6.3022], [1.57555, 11.02885, 7.87775], [0.0, 9.4533, 9.4533], [1.57555, 11.02885, 11.02885], [3.1511, 0.0, 0.0], [4.72665, 1.57555, 1.57555], [3.1511, 0.0, 3.1511], [4.72665, 1.57555, 4.72665], [3.1511, 0.0, 6.3022], [4.72665, 1.57555, 7.87775], [3.1511, 0.0, 9.4533], [4.72665, 1.57555, 11.02885], [3.1511, 3.1511, 0.0], [4.72665, 4.72665, 1.57555], [3.1511, 3.1511, 3.1511], [4.72665, 4.72665, 4.72665], [3.1511, 3.1511, 6.3022], [4.72665, 4.72665, 7.87775], [3.1511, 3.1511, 9.4533], [4.72665, 4.72665, 11.02885], [3.1511, 6.3022, 0.0], [4.72665, 7.87775, 1.57555], [3.1511, 6.3022, 3.1511], [4.72665, 7.87775, 4.72665], [3.1511, 6.3022, 6.3022], [4.72665, 7.87775, 7.87775], [3.1511, 6.3022, 9.4533], [4.72665, 7.87775, 11.02885], [3.1511, 9.4533, 0.0], [4.72665, 11.02885, 1.57555], [3.1511, 9.4533, 3.1511], [4.72665, 11.02885, 4.72665], [3.1511, 9.4533, 6.3022], [4.72665, 11.02885, 7.87775], [3.1511, 9.4533, 9.4533], [4.72665, 11.02885, 11.02885], [6.3022, 0.0, 0.0], [7.87775, 1.57555, 1.57555], [6.3022, 0.0, 3.1511], [7.87775, 1.57555, 4.72665], [6.3022, 0.0, 6.3022], [7.87775, 1.57555, 7.87775], [6.3022, 0.0, 9.4533], [7.87775, 1.57555, 11.02885], [6.3022, 3.1511, 0.0], [7.87775, 4.72665, 1.57555], [6.3022, 3.1511, 3.1511], [7.87775, 4.72665, 4.72665], [6.3022, 3.1511, 6.3022], [7.87775, 4.72665, 7.87775], [6.3022, 3.1511, 9.4533], [7.87775, 4.72665, 11.02885], [6.3022, 6.3022, 0.0], [7.87775, 7.87775, 1.57555], [6.3022, 6.3022, 3.1511], [7.87775, 7.87775, 4.72665], [6.3022, 6.3022, 6.3022], [7.87775, 7.87775, 7.87775], [6.3022, 6.3022, 9.4533], [7.87775, 7.87775, 11.02885], [6.3022, 9.4533, 0.0], [7.87775, 11.02885, 1.57555], [6.3022, 9.4533, 3.1511], [7.87775, 11.02885, 4.72665], [6.3022, 9.4533, 6.3022], [7.87775, 11.02885, 7.87775], [6.3022, 9.4533, 9.4533], [7.87775, 11.02885, 11.02885], [9.4533, 0.0, 0.0], [11.02885, 1.57555, 1.57555], [9.4533, 0.0, 3.1511], [11.02885, 1.57555, 4.72665], [9.4533, 0.0, 6.3022], [11.02885, 1.57555, 7.87775], [9.4533, 0.0, 9.4533], [11.02885, 1.57555, 11.02885], [9.4533, 3.1511, 0.0], [11.02885, 4.72665, 1.57555], [9.4533, 3.1511, 3.1511], [11.02885, 4.72665, 4.72665], [9.4533, 3.1511, 6.3022], [11.02885, 4.72665, 7.87775], [9.4533, 3.1511, 9.4533], [11.02885, 4.72665, 11.02885], [9.4533, 6.3022, 0.0], [11.02885, 7.87775, 1.57555], [9.4533, 6.3022, 3.1511], [11.02885, 7.87775, 4.72665], [9.4533, 6.3022, 6.3022], [11.02885, 7.87775, 7.87775], [9.4533, 6.3022, 9.4533], [11.02885, 7.87775, 11.02885], [9.4533, 9.4533, 0.0], [11.02885, 11.02885, 1.57555], [9.4533, 9.4533, 3.1511], [11.02885, 11.02885, 4.72665], [9.4533, 9.4533, 6.3022], [11.02885, 11.02885, 7.87775], [9.4533, 9.4533, 9.4533], [11.02885, 11.02885, 11.02885]]}}, {"cell": "grain with one As", "site": "in place of one Mo, 14 neighbours at 2.75–3.14 Å and the next at 4.46", "energy_from_the_grain_eV": 0.0, "k_mesh": [6, 6, 6], "energy_eV": -635748.7721534611, "stress_GPa": [[0.283, -0.0, -0.0], [-0.0, 0.283, -0.0], [-0.0, -0.0, 0.283]], "total_site_moment_bohr_magnetons": 0.0, "start_made_by": "relaxation in the learned potential PET-OMat", "start_angstrom": {"symbols": ["As", "Mo", "Mo", "Mo", "Mo", "Mo", "Mo", "Mo", "Mo", "Mo", "Mo", "Mo", "Mo", "Mo", "Mo", "Mo", "Mo", "Mo", "Mo", "Mo", "Mo", "Mo", "Mo", "Mo", "Mo", "Mo", "Mo", "Mo", "Mo", "Mo", "Mo", "Mo", "Mo", "Mo", "Mo", "Mo", "Mo", "Mo", "Mo", "Mo", "Mo", "Mo", "Mo", "Mo", "Mo", "Mo", "Mo", "Mo", "Mo", "Mo", "Mo", "Mo", "Mo", "Mo", "Mo", "Mo", "Mo", "Mo", "Mo", "Mo", "Mo", "Mo", "Mo", "Mo", "Mo", "Mo", "Mo", "Mo", "Mo", "Mo", "Mo", "Mo", "Mo", "Mo", "Mo", "Mo", "Mo", "Mo", "Mo", "Mo", "Mo", "Mo", "Mo", "Mo", "Mo", "Mo", "Mo", "Mo", "Mo", "Mo", "Mo", "Mo", "Mo", "Mo", "Mo", "Mo", "Mo", "Mo", "Mo", "Mo", "Mo", "Mo", "Mo", "Mo", "Mo", "Mo", "Mo", "Mo", "Mo", "Mo", "Mo", "Mo", "Mo", "Mo", "Mo", "Mo", "Mo", "Mo", "Mo", "Mo", "Mo", "Mo", "Mo", "Mo", "Mo", "Mo", "Mo", "Mo"], "cell": [[12.6044, 0.0, 0.0], [0.0, 12.6044, 0.0], [0.0, 0.0, 12.6044]], "positions": [[0.000457, 0.001355, 0.004553], [1.579902, 1.580801, 1.583998], [0.000457, 0.001355, 3.154868], [1.577421, 1.578319, 4.73398], [0.000457, 0.001355, 6.306753], [1.577421, 1.578319, 7.879525], [0.000457, 0.001355, 9.458638], [1.579902, 1.580801, 11.029508], [0.000457, 3.15167, 0.004553], [1.577421, 4.730783, 1.581517], [0.000457, 3.15072, 3.153917], [1.575924, 4.727392, 4.730589], [0.000457, 3.151362, 6.306753], [1.575924, 4.727392, 7.882916], [0.000457, 3.15072, 9.459588], [1.577421, 4.730783, 11.031989], [0.000457, 6.303555, 0.004553], [1.577421, 7.876328, 1.581517], [0.000457, 6.303555, 3.15456], [1.575924, 7.879719, 4.730589], [0.000457, 6.303555, 6.306753], [1.575924, 7.879719, 7.882916], [0.000457, 6.303555, 9.458946], [1.577421, 7.876328, 11.031989], [0.000457, 9.45544, 0.004553], [1.579902, 11.02631, 1.583998], [0.000457, 9.456391, 3.153917], [1.577421, 11.028791, 4.73398], [0.000457, 9.455748, 6.306753], [1.577421, 11.028791, 7.879525], [0.000457, 9.456391, 9.459588], [1.579902, 11.02631, 11.029508], [3.150772, 0.001355, 0.004553], [4.729885, 1.578319, 1.581517], [3.149822, 0.001355, 3.153917], [4.726494, 1.576822, 4.730589], [3.150464, 0.001355, 6.306753], [4.726494, 1.576822, 7.882916], [3.149822, 0.001355, 9.459588], [4.729885, 1.578319, 11.031989], [3.149822, 3.15072, 0.004553], [4.726494, 4.727392, 1.58002], [3.148053, 3.148952, 3.152149], [4.728984, 4.729882, 4.733079], [3.150349, 3.151248, 6.306753], [4.728984, 4.729882, 7.880426], [3.148053, 3.148952, 9.461357], [4.726494, 4.727392, 11.033486], [3.150464, 6.303555, 0.004553], [4.726494, 7.879719, 1.58002], [3.150349, 6.303555, 3.154445], [4.728984, 7.877229, 4.733079], [3.152526, 6.303555, 6.306753], [4.728984, 7.877229, 7.880426], [3.150349, 6.303555, 9.459061], [4.726494, 7.879719, 11.033486], [3.149822, 9.456391, 0.004553], [4.729885, 11.028791, 1.581517], [3.148053, 9.458159, 3.152149], [4.726494, 11.030288, 4.730589], [3.150349, 9.455863, 6.306753], [4.726494, 11.030288, 7.882916], [3.148053, 9.458159, 9.461357], [4.729885, 11.028791, 11.031989], [6.302657, 0.001355, 0.004553], [7.87543, 1.578319, 1.581517], [6.302657, 0.001355, 3.15456], [7.878821, 1.576822, 4.730589], [6.302657, 0.001355, 6.306753], [7.878821, 1.576822, 7.882916], [6.302657, 0.001355, 9.458946], [7.87543, 1.578319, 11.031989], [6.302657, 3.151362, 0.004553], [7.878821, 4.727392, 1.58002], [6.302657, 3.151248, 3.154445], [7.876331, 4.729882, 4.733079], [6.302657, 3.153425, 6.306753], [7.876331, 4.729882, 7.880426], [6.302657, 3.151248, 9.459061], [7.878821, 4.727392, 11.033486], [6.302657, 6.303555, 0.004553], [7.878821, 7.879719, 1.58002], [6.302657, 6.303555, 3.156622], [7.876331, 7.877229, 4.733079], [6.302657, 6.303555, 6.306753], [7.876331, 7.877229, 7.880426], [6.302657, 6.303555, 9.456884], [7.878821, 7.879719, 11.033486], [6.302657, 9.455748, 0.004553], [7.87543, 11.028791, 1.581517], [6.302657, 9.455863, 3.154445], [7.878821, 11.030288, 4.730589], [6.302657, 9.453686, 6.306753], [7.878821, 11.030288, 7.882916], [6.302657, 9.455863, 9.459061], [7.87543, 11.028791, 11.031989], [9.454542, 0.001355, 0.004553], [11.025412, 1.580801, 1.583998], [9.455493, 0.001355, 3.153917], [11.027893, 1.578319, 4.73398], [9.45485, 0.001355, 6.306753], [11.027893, 1.578319, 7.879525], [9.455493, 0.001355, 9.459588], [11.025412, 1.580801, 11.029508], [9.455493, 3.15072, 0.004553], [11.027893, 4.730783, 1.581517], [9.457261, 3.148952, 3.152149], [11.02939, 4.727392, 4.730589], [9.454965, 3.151248, 6.306753], [11.02939, 4.727392, 7.882916], [9.457261, 3.148952, 9.461357], [11.027893, 4.730783, 11.031989], [9.45485, 6.303555, 0.004553], [11.027893, 7.876328, 1.581517], [9.454965, 6.303555, 3.154445], [11.02939, 7.879719, 4.730589], [9.452788, 6.303555, 6.306753], [11.02939, 7.879719, 7.882916], [9.454965, 6.303555, 9.459061], [11.027893, 7.876328, 11.031989], [9.455493, 9.456391, 0.004553], [11.025412, 11.02631, 1.583998], [9.457261, 9.458159, 3.152149], [11.027893, 11.028791, 4.73398], [9.454965, 9.455863, 6.306753], [11.027893, 11.028791, 7.879525], [9.457261, 9.458159, 9.461357], [11.025412, 11.02631, 11.029508]]}, "relaxed_by_dft_angstrom": {"symbols": ["As", "Mo", "Mo", "Mo", "Mo", "Mo", "Mo", "Mo", "Mo", "Mo", "Mo", "Mo", "Mo", "Mo", "Mo", "Mo", "Mo", "Mo", "Mo", "Mo", "Mo", "Mo", "Mo", "Mo", "Mo", "Mo", "Mo", "Mo", "Mo", "Mo", "Mo", "Mo", "Mo", "Mo", "Mo", "Mo", "Mo", "Mo", "Mo", "Mo", "Mo", "Mo", "Mo", "Mo", "Mo", "Mo", "Mo", "Mo", "Mo", "Mo", "Mo", "Mo", "Mo", "Mo", "Mo", "Mo", "Mo", "Mo", "Mo", "Mo", "Mo", "Mo", "Mo", "Mo", "Mo", "Mo", "Mo", "Mo", "Mo", "Mo", "Mo", "Mo", "Mo", "Mo", "Mo", "Mo", "Mo", "Mo", "Mo", "Mo", "Mo", "Mo", "Mo", "Mo", "Mo", "Mo", "Mo", "Mo", "Mo", "Mo", "Mo", "Mo", "Mo", "Mo", "Mo", "Mo", "Mo", "Mo", "Mo", "Mo", "Mo", "Mo", "Mo", "Mo", "Mo", "Mo", "Mo", "Mo", "Mo", "Mo", "Mo", "Mo", "Mo", "Mo", "Mo", "Mo", "Mo", "Mo", "Mo", "Mo", "Mo", "Mo", "Mo", "Mo", "Mo", "Mo", "Mo", "Mo"], "cell": [[12.6044, 0.0, 0.0], [0.0, 12.6044, 0.0], [0.0, 0.0, 12.6044]], "positions": [[0.000457, 0.001355, 0.004553], [1.587089, 1.587987, 1.591185], [0.000457, 0.001355, 3.147604], [1.575648, 1.576546, 4.733759], [0.000457, 0.001355, 6.306753], [1.575648, 1.576546, 7.879746], [0.000457, 0.001355, 9.465902], [1.587089, 1.587987, 11.022321], [0.000457, 3.144407, 0.004553], [1.575648, 4.730562, 1.579744], [0.000457, 3.155335, 3.158533], [1.576283, 4.725809, 4.729006], [0.000457, 3.152174, 6.306753], [1.576283, 4.725809, 7.8845], [0.000457, 3.155335, 9.454973], [1.575648, 4.730562, 11.033762], [0.000457, 6.303555, 0.004553], [1.575648, 7.876549, 1.579744], [0.000457, 6.303555, 3.155372], [1.576283, 7.881302, 4.729006], [0.000457, 6.303555, 6.306753], [1.576283, 7.881302, 7.8845], [0.000457, 6.303555, 9.458134], [1.575648, 7.876549, 11.033762], [0.000457, 9.462704, 0.004553], [1.587089, 11.019123, 1.591185], [0.000457, 9.451775, 3.158533], [1.575648, 11.030564, 4.733759], [0.000457, 9.454936, 6.306753], [1.575648, 11.030564, 7.879746], [0.000457, 9.451775, 9.454973], [1.587089, 11.019123, 11.022321], [3.143508, 0.001355, 0.004553], [4.729664, 1.576546, 1.579744], [3.154437, 0.001355, 3.158533], [4.72491, 1.577181, 4.729006], [3.151276, 0.001355, 6.306753], [4.72491, 1.577181, 7.8845], [3.154437, 0.001355, 9.454973], [4.729664, 1.576546, 11.033762], [3.154437, 3.155335, 0.004553], [4.72491, 4.725809, 1.580379], [3.148418, 3.149316, 3.152513], [4.728194, 4.729092, 4.732289], [3.14993, 3.150828, 6.306753], [4.728194, 4.729092, 7.881216], [3.148418, 3.149316, 9.460992], [4.72491, 4.725809, 11.033127], [3.151276, 6.303555, 0.004553], [4.72491, 7.881302, 1.580379], [3.14993, 6.303555, 3.154025], [4.728194, 7.878019, 4.732289], [3.155381, 6.303555, 6.306753], [4.728194, 7.878019, 7.881216], [3.14993, 6.303555, 9.45948], [4.72491, 7.881302, 11.033127], [3.154437, 9.451775, 0.004553], [4.729664, 11.030564, 1.579744], [3.148418, 9.457795, 3.152513], [4.72491, 11.029929, 4.729006], [3.14993, 9.456283, 6.306753], [4.72491, 11.029929, 7.8845], [3.148418, 9.457795, 9.460992], [4.729664, 11.030564, 11.033762], [6.302657, 0.001355, 0.004553], [7.875651, 1.576546, 1.579744], [6.302657, 0.001355, 3.155372], [7.880404, 1.577181, 4.729006], [6.302657, 0.001355, 6.306753], [7.880404, 1.577181, 7.8845], [6.302657, 0.001355, 9.458134], [7.875651, 1.576546, 11.033762], [6.302657, 3.152174, 0.004553], [7.880404, 4.725809, 1.580379], [6.302657, 3.150828, 3.154025], [7.877121, 4.729092, 4.732289], [6.302657, 3.156279, 6.306753], [7.877121, 4.729092, 7.881216], [6.302657, 3.150828, 9.45948], [7.880404, 4.725809, 11.033127], [6.302657, 6.303555, 0.004553], [7.880404, 7.881302, 1.580379], [6.302657, 6.303555, 3.159477], [7.877121, 7.878019, 4.732289], [6.302657, 6.303555, 6.306753], [7.877121, 7.878019, 7.881216], [6.302657, 6.303555, 9.454029], [7.880404, 7.881302, 11.033127], [6.302657, 9.454936, 0.004553], [7.875651, 11.030564, 1.579744], [6.302657, 9.456283, 3.154025], [7.880404, 11.029929, 4.729006], [6.302657, 9.450831, 6.306753], [7.880404, 11.029929, 7.8845], [6.302657, 9.456283, 9.45948], [7.875651, 11.030564, 11.033762], [9.461806, 0.001355, 0.004553], [11.018225, 1.587987, 1.591185], [9.450877, 0.001355, 3.158533], [11.029666, 1.576546, 4.733759], [9.454038, 0.001355, 6.306753], [11.029666, 1.576546, 7.879746], [9.450877, 0.001355, 9.454973], [11.018225, 1.587987, 11.022321], [9.450877, 3.155335, 0.004553], [11.029666, 4.730562, 1.579744], [9.456897, 3.149316, 3.152513], [11.029031, 4.725809, 4.729006], [9.455385, 3.150828, 6.306753], [11.029031, 4.725809, 7.8845], [9.456897, 3.149316, 9.460992], [11.029666, 4.730562, 11.033762], [9.454038, 6.303555, 0.004553], [11.029666, 7.876549, 1.579744], [9.455385, 6.303555, 3.154025], [11.029031, 7.881302, 4.729006], [9.449933, 6.303555, 6.306753], [11.029031, 7.881302, 7.8845], [9.455385, 6.303555, 9.45948], [11.029666, 7.876549, 11.033762], [9.450877, 9.451775, 0.004553], [11.018225, 11.019123, 1.591185], [9.456897, 9.457795, 3.152513], [11.029666, 11.030564, 4.733759], [9.455385, 9.456283, 6.306753], [11.029666, 11.030564, 7.879746], [9.456897, 9.457795, 9.460992], [11.018225, 11.019123, 11.022321]]}}, {"cell": "clean Σ3(111) tilt boundary", "k_mesh": [5, 5, 2], "energy_eV": -476871.49597638065, "stress_GPa": [[2.1327, -0.0106, -0.0031], [-0.0106, 2.119, -0.0477], [-0.0031, -0.0477, 0.9486]], "total_site_moment_bohr_magnetons": 0.0, "start_made_by": "relaxation in the learned potential PET-OMat", "start_angstrom": {"symbols": ["Mo", "Mo", "Mo", "Mo", "Mo", "Mo", "Mo", "Mo", "Mo", "Mo", "Mo", "Mo", "Mo", "Mo", "Mo", "Mo", "Mo", "Mo", "Mo", "Mo", "Mo", "Mo", "Mo", "Mo", "Mo", "Mo", "Mo", "Mo", "Mo", "Mo", "Mo", "Mo", "Mo", "Mo", "Mo", "Mo", "Mo", "Mo", "Mo", "Mo", "Mo", "Mo", "Mo", "Mo", "Mo", "Mo", "Mo", "Mo", "Mo", "Mo", "Mo", "Mo", "Mo", "Mo", "Mo", "Mo", "Mo", "Mo", "Mo", "Mo", "Mo", "Mo", "Mo", "Mo", "Mo", "Mo", "Mo", "Mo", "Mo", "Mo", "Mo", "Mo", "Mo", "Mo", "Mo", "Mo", "Mo", "Mo", "Mo", "Mo", "Mo", "Mo", "Mo", "Mo", "Mo", "Mo", "Mo", "Mo", "Mo", "Mo", "Mo", "Mo", "Mo", "Mo", "Mo", "Mo"], "cell": [[8.912657, 0.0, 0.0], [4.456328, 7.718587, 0.0], [-1.931076, 0.771859, 22.430559]], "positions": [[-0.902626, 1.562331, 17.290466], [1.399694, 2.72393, 18.512611], [3.628939, 4.012371, 19.229863], [-0.82497, 1.433999, 20.139424], [1.400977, 2.724007, 21.103054], [3.631038, 4.007791, 21.969558], [1.105023, 0.664023, 0.485486], [3.335085, 1.947806, 1.35199], [5.561031, 3.237814, 2.315621], [1.107122, 0.659443, 3.225182], [3.336367, 1.947883, 3.942433], [5.638687, 3.109482, 5.164578], [1.254547, 2.976905, 16.066221], [5.712955, 8.122096, 15.34456], [3.481143, 1.694458, 14.435229], [1.254851, 2.977047, 13.47698], [5.709964, 8.125701, 12.613772], [3.482292, 1.692371, 11.679407], [1.25377, 2.979443, 10.775637], [1.254262, 0.405406, 9.841272], [3.48121, 1.694767, 8.978065], [1.254918, 2.977355, 8.019815], [1.25127, 0.409011, 7.110484], [3.481514, 1.694908, 6.388823], [1.325538, 5.421625, 17.290466], [3.627858, 6.583223, 18.512611], [5.857103, 7.871664, 19.229863], [1.403195, 5.293293, 20.139424], [3.629141, 6.5833, 21.103054], [5.859202, 7.867084, 21.969558], [3.333187, 4.523316, 0.485486], [5.563249, 5.8071, 1.35199], [7.789195, 7.097108, 2.315621], [3.335286, 4.518736, 3.225182], [5.564531, 5.807177, 3.942433], [7.866851, 6.968776, 5.164578], [3.482712, 6.836199, 16.066221], [3.484791, 4.262803, 15.34456], [5.709307, 5.553752, 14.435229], [3.483015, 6.83634, 13.47698], [3.4818, 4.266408, 12.613772], [5.710456, 5.551664, 11.679407], [3.481934, 6.838736, 10.775637], [3.482426, 4.264699, 9.841272], [5.709375, 5.55406, 8.978065], [3.483082, 6.836649, 8.019815], [3.479435, 4.268304, 7.110484], [5.709678, 5.554202, 6.388823], [3.553702, 1.562331, 17.290466], [5.856023, 2.72393, 18.512611], [8.085267, 4.012371, 19.229863], [3.631359, 1.433999, 20.139424], [5.857305, 2.724007, 21.103054], [8.087367, 4.007791, 21.969558], [5.561351, 0.664023, 0.485486], [7.791413, 1.947806, 1.35199], [10.017359, 3.237814, 2.315621], [5.56345, 0.659443, 3.225182], [7.792695, 1.947883, 3.942433], [10.095016, 3.109482, 5.164578], [5.710876, 2.976905, 16.066221], [10.169283, 8.122096, 15.34456], [7.937472, 1.694458, 14.435229], [5.711179, 2.977047, 13.47698], [10.166292, 8.125701, 12.613772], [7.93862, 1.692371, 11.679407], [5.710098, 2.979443, 10.775637], [5.71059, 0.405406, 9.841272], [7.937539, 1.694767, 8.978065], [5.711246, 2.977355, 8.019815], [5.707599, 0.409011, 7.110484], [7.937842, 1.694908, 6.388823], [5.781867, 5.421625, 17.290466], [8.084187, 6.583223, 18.512611], [10.313432, 7.871664, 19.229863], [5.859523, 5.293293, 20.139424], [8.085469, 6.5833, 21.103054], [10.315531, 7.867084, 21.969558], [7.789516, 4.523316, 0.485486], [10.019577, 5.8071, 1.35199], [12.245523, 7.097108, 2.315621], [7.791615, 4.518736, 3.225182], [10.020859, 5.807177, 3.942433], [12.32318, 6.968776, 5.164578], [7.93904, 6.836199, 16.066221], [7.941119, 4.262803, 15.34456], [10.165636, 5.553752, 14.435229], [7.939343, 6.83634, 13.47698], [7.938128, 4.266408, 12.613772], [10.166784, 5.551664, 11.679407], [7.938262, 6.838736, 10.775637], [7.938754, 4.264699, 9.841272], [10.165703, 5.55406, 8.978065], [7.93941, 6.836649, 8.019815], [7.935763, 4.268304, 7.110484], [10.166006, 5.554202, 6.388823]]}, "relaxed_by_dft_angstrom": {"symbols": ["Mo", "Mo", "Mo", "Mo", "Mo", "Mo", "Mo", "Mo", "Mo", "Mo", "Mo", "Mo", "Mo", "Mo", "Mo", "Mo", "Mo", "Mo", "Mo", "Mo", "Mo", "Mo", "Mo", "Mo", "Mo", "Mo", "Mo", "Mo", "Mo", "Mo", "Mo", "Mo", "Mo", "Mo", "Mo", "Mo", "Mo", "Mo", "Mo", "Mo", "Mo", "Mo", "Mo", "Mo", "Mo", "Mo", "Mo", "Mo", "Mo", "Mo", "Mo", "Mo", "Mo", "Mo", "Mo", "Mo", "Mo", "Mo", "Mo", "Mo", "Mo", "Mo", "Mo", "Mo", "Mo", "Mo", "Mo", "Mo", "Mo", "Mo", "Mo", "Mo", "Mo", "Mo", "Mo", "Mo", "Mo", "Mo", "Mo", "Mo", "Mo", "Mo", "Mo", "Mo", "Mo", "Mo", "Mo", "Mo", "Mo", "Mo", "Mo", "Mo", "Mo", "Mo", "Mo", "Mo"], "cell": [[8.912657, 0.0, 0.0], [4.456328, 7.718587, 0.0], [-1.931076, 0.771859, 22.430559]], "positions": [[-0.900266, 1.562659, 17.299248], [1.403379, 2.722577, 18.505559], [3.626514, 4.017454, 19.21225], [-0.82319, 1.432791, 20.157596], [1.39836, 2.728034, 21.085466], [3.630454, 4.008203, 21.99138], [1.105607, 0.66361, 0.463664], [3.337702, 1.943779, 1.369579], [5.559251, 3.239023, 2.297448], [1.109548, 0.654359, 3.242795], [3.332682, 1.949237, 3.949485], [5.636327, 3.109155, 5.155797], [1.253321, 2.978602, 16.075356], [5.714002, 8.118224, 15.353528], [3.479322, 1.69687, 14.428457], [1.25583, 2.973703, 13.498294], [5.709014, 8.126909, 12.601157], [3.481327, 1.693572, 11.690782], [1.254734, 2.978241, 10.764262], [1.255211, 0.404198, 9.853887], [3.480231, 1.69811, 8.95675], [1.256739, 2.974943, 8.026587], [1.250223, 0.412883, 7.101516], [3.48274, 1.693211, 6.379689], [1.327898, 5.421952, 17.299248], [3.631543, 6.58187, 18.505559], [5.854678, 7.876748, 19.21225], [1.404974, 5.292084, 20.157596], [3.626524, 6.587328, 21.085466], [5.858618, 7.867497, 21.99138], [3.333771, 4.522904, 0.463664], [5.565866, 5.803073, 1.369579], [7.787415, 7.098316, 2.297448], [3.337712, 4.513653, 3.242795], [5.560846, 5.80853, 3.949485], [7.864491, 6.968448, 5.155797], [3.481485, 6.837896, 16.075356], [3.485838, 4.258931, 15.353528], [5.707486, 5.556164, 14.428457], [3.483994, 6.832996, 13.498294], [3.48085, 4.267615, 12.601157], [5.709491, 5.552866, 11.690782], [3.482898, 6.837535, 10.764262], [3.483375, 4.263492, 9.853887], [5.708395, 5.557404, 8.95675], [3.484903, 6.834237, 8.026587], [3.478387, 4.272176, 7.101516], [5.710904, 5.552505, 6.379689], [3.556062, 1.562659, 17.299248], [5.859707, 2.722577, 18.505559], [8.082842, 4.017454, 19.21225], [3.633139, 1.432791, 20.157596], [5.854688, 2.728034, 21.085466], [8.086783, 4.008203, 21.99138], [5.561936, 0.66361, 0.463664], [7.79403, 1.943779, 1.369579], [10.01558, 3.239023, 2.297448], [5.565876, 0.654359, 3.242795], [7.789011, 1.949237, 3.949485], [10.092656, 3.109155, 5.155797], [5.70965, 2.978602, 16.075356], [10.17033, 8.118224, 15.353528], [7.935651, 1.69687, 14.428457], [5.712159, 2.973703, 13.498294], [10.165342, 8.126909, 12.601157], [7.937656, 1.693572, 11.690782], [5.711063, 2.978241, 10.764262], [5.71154, 0.404198, 9.853887], [7.936559, 1.69811, 8.95675], [5.713068, 2.974943, 8.026587], [5.706552, 0.412883, 7.101516], [7.939069, 1.693211, 6.379689], [5.784226, 5.421952, 17.299248], [8.087871, 6.58187, 18.505559], [10.311006, 7.876748, 19.21225], [5.861303, 5.292084, 20.157596], [8.082852, 6.587328, 21.085466], [10.314947, 7.867497, 21.99138], [7.7901, 4.522904, 0.463664], [10.022194, 5.803073, 1.369579], [12.243744, 7.098316, 2.297448], [7.79404, 4.513653, 3.242795], [10.017175, 5.80853, 3.949485], [12.32082, 6.968448, 5.155797], [7.937814, 6.837896, 16.075356], [7.942166, 4.258931, 15.353528], [10.163815, 5.556164, 14.428457], [7.940323, 6.832996, 13.498294], [7.937178, 4.267615, 12.601157], [10.16582, 5.552866, 11.690782], [7.939227, 6.837535, 10.764262], [7.939704, 4.263492, 9.853887], [10.164723, 5.557404, 8.95675], [7.941232, 6.834237, 8.026587], [7.934716, 4.272176, 7.101516], [10.167233, 5.552505, 6.379689]]}}, {"cell": "Σ3(111) tilt boundary with one As", "site": "in place of one Mo, 0.1 Å from site 1, with like sites only 2.45 Å apart, 11 neighbours at 2.45–3.09 Å and the next at 4.00", "energy_from_the_grain_eV": -1.283, "k_mesh": [5, 5, 2], "energy_eV": -476769.4002946673, "stress_GPa": [[2.428, -0.0186, 0.057], [-0.0186, 2.2301, 0.0374], [0.057, 0.0374, 1.2847]], "total_site_moment_bohr_magnetons": 0.0, "start_made_by": "relaxation in the learned potential PET-OMat", "start_angstrom": {"symbols": ["Mo", "Mo", "Mo", "Mo", "Mo", "Mo", "Mo", "Mo", "Mo", "Mo", "Mo", "Mo", "Mo", "Mo", "Mo", "Mo", "Mo", "Mo", "Mo", "Mo", "Mo", "Mo", "Mo", "Mo", "Mo", "Mo", "Mo", "Mo", "Mo", "Mo", "Mo", "Mo", "Mo", "Mo", "Mo", "Mo", "Mo", "Mo", "Mo", "Mo", "Mo", "Mo", "Mo", "Mo", "Mo", "Mo", "Mo", "Mo", "Mo", "Mo", "Mo", "Mo", "Mo", "Mo", "Mo", "Mo", "Mo", "Mo", "Mo", "Mo", "Mo", "Mo", "Mo", "Mo", "Mo", "Mo", "Mo", "Mo", "Mo", "Mo", "Mo", "Mo", "Mo", "Mo", "Mo", "Mo", "Mo", "Mo", "Mo", "Mo", "Mo", "Mo", "As", "Mo", "Mo", "Mo", "Mo", "Mo", "Mo", "Mo", "Mo", "Mo", "Mo", "Mo", "Mo", "Mo"], "cell": [[8.912657, 0.0, 0.0], [4.456328, 7.718587, 0.0], [-1.931076, 0.771859, 22.430559]], "positions": [[-0.898643, 1.565371, 17.30781], [1.412613, 2.725379, 18.51492], [3.637806, 4.020576, 19.222759], [-0.811103, 1.434841, 20.172848], [1.406307, 2.728329, 21.10159], [3.643687, 4.0099, 22.003515], [1.119582, 0.662599, 0.512075], [3.348698, 1.945412, 1.376872], [5.57422, 3.246693, 2.305439], [1.12605, 0.65072, 3.26982], [3.363036, 1.955537, 3.949206], [5.635934, 3.113687, 5.176997], [1.24607, 2.984261, 16.082514], [5.705858, 8.124301, 15.355828], [3.470972, 1.702894, 14.43081], [1.247331, 2.980224, 13.499384], [5.699653, 8.132994, 12.601044], [3.471874, 1.700369, 11.689828], [1.245119, 2.988345, 10.760324], [1.244153, 0.411281, 9.851976], [3.468826, 1.708494, 8.954335], [1.246105, 2.994089, 8.023415], [1.237982, 0.424041, 7.106946], [3.467573, 1.684148, 6.37822], [1.329864, 5.425074, 17.306114], [3.642383, 6.5868, 18.515475], [5.867579, 7.878809, 19.227439], [1.417257, 5.293829, 20.16861], [3.638219, 6.593449, 21.10214], [5.872591, 7.867867, 22.001065], [3.349106, 4.522368, 0.482515], [5.578616, 5.804122, 1.379454], [7.806369, 7.096451, 2.325095], [3.360635, 4.506791, 3.276155], [5.575613, 5.797972, 3.951465], [7.877951, 6.962749, 5.183617], [3.473715, 6.842734, 16.082459], [3.478846, 4.264331, 15.357693], [5.699017, 5.561501, 14.43072], [3.475017, 6.838487, 13.499713], [3.47147, 4.274116, 12.600532], [5.699535, 5.558806, 11.689589], [3.470362, 6.842292, 10.759305], [3.470999, 4.271715, 9.848621], [5.696712, 5.56304, 8.952849], [3.46235, 6.832506, 8.021245], [3.449866, 4.289147, 7.07783], [5.705578, 5.575516, 6.382074], [3.557391, 1.566006, 17.306521], [5.871961, 2.72532, 18.515317], [8.094146, 4.021738, 19.226192], [3.645119, 1.435488, 20.167599], [5.870787, 2.727888, 21.101734], [8.09977, 4.009603, 22.002802], [5.575172, 0.669389, 0.479042], [7.810375, 1.94524, 1.377031], [10.028368, 3.241148, 2.330546], [5.577699, 0.674476, 3.254887], [7.78665, 1.95824, 3.9493], [10.096392, 3.049683, 5.195013], [5.701611, 2.984303, 16.083321], [10.163719, 8.124187, 15.356943], [7.927221, 1.702642, 14.431829], [5.703412, 2.979809, 13.500291], [10.156576, 8.132617, 12.601335], [7.927827, 1.699994, 11.690803], [5.700444, 2.985595, 10.763708], [5.701573, 0.40924, 9.851931], [7.926422, 1.707257, 8.956966], [5.700417, 2.985858, 8.021723], [5.697531, 0.413799, 7.116937], [7.930233, 1.69078, 6.377143], [5.785333, 5.425349, 17.306049], [8.098835, 6.585091, 18.505802], [10.32112, 7.878891, 19.227089], [5.873124, 5.293688, 20.168742], [8.095138, 6.588585, 21.093544], [10.326934, 7.868117, 22.002366], [7.801364, 4.5222, 0.481705], [10.035564, 5.802141, 1.360197], [12.252842, 7.098385, 2.329467], [7.801828, 4.513082, 3.274422], [10.040837, 5.840624, 3.86437], [12.332593, 6.973192, 5.181102], [7.930055, 6.843522, 16.077453], [7.934997, 4.263843, 15.357551], [10.155487, 5.561472, 14.430093], [7.931906, 6.838694, 13.497279], [7.928326, 4.27378, 12.600769], [10.156377, 5.559204, 11.687617], [7.931264, 6.843082, 10.759558], [7.931102, 4.271097, 9.850894], [10.153978, 5.56197, 8.93994], [7.940938, 6.83356, 8.025717], [7.937132, 4.284128, 7.091857], [10.149976, 5.558233, 6.268176]]}, "relaxed_by_dft_angstrom": {"symbols": ["Mo", "Mo", "Mo", "Mo", "Mo", "Mo", "Mo", "Mo", "Mo", "Mo", "Mo", "Mo", "Mo", "Mo", "Mo", "Mo", "Mo", "Mo", "Mo", "Mo", "Mo", "Mo", "Mo", "Mo", "Mo", "Mo", "Mo", "Mo", "Mo", "Mo", "Mo", "Mo", "Mo", "Mo", "Mo", "Mo", "Mo", "Mo", "Mo", "Mo", "Mo", "Mo", "Mo", "Mo", "Mo", "Mo", "Mo", "Mo", "Mo", "Mo", "Mo", "Mo", "Mo", "Mo", "Mo", "Mo", "Mo", "Mo", "Mo", "Mo", "Mo", "Mo", "Mo", "Mo", "Mo", "Mo", "Mo", "Mo", "Mo", "Mo", "Mo", "Mo", "Mo", "Mo", "Mo", "Mo", "Mo", "Mo", "Mo", "Mo", "Mo", "Mo", "As", "Mo", "Mo", "Mo", "Mo", "Mo", "Mo", "Mo", "Mo", "Mo", "Mo", "Mo", "Mo", "Mo"], "cell": [[8.912657, 0.0, 0.0], [4.456328, 7.718587, 0.0], [-1.931076, 0.771859, 22.430559]], "positions": [[-0.899472, 1.567409, 17.30233], [1.411358, 2.725957, 18.514874], [3.637741, 4.023316, 19.23351], [-0.811727, 1.439758, 20.17459], [1.404741, 2.736538, 21.104732], [3.642647, 4.018376, 22.00732], [1.119609, 0.668519, 0.521352], [3.334448, 1.952377, 1.379724], [5.57474, 3.25844, 2.282506], [1.122558, 0.661602, 3.312283], [3.375729, 1.981813, 3.961322], [5.63417, 3.118394, 5.144939], [1.247204, 2.980836, 16.083473], [5.706868, 8.120216, 15.356274], [3.470132, 1.698512, 14.432454], [1.248987, 2.974523, 13.500725], [5.699473, 8.127719, 12.600972], [3.472723, 1.69253, 11.687927], [1.244672, 2.983074, 10.762944], [1.244541, 0.403356, 9.851172], [3.467197, 1.698651, 8.962677], [1.248007, 2.98587, 8.018769], [1.237919, 0.410206, 7.10928], [3.464533, 1.662276, 6.385834], [1.328537, 5.425359, 17.300695], [3.643402, 6.592295, 18.515001], [5.865814, 7.883227, 19.242355], [1.417323, 5.299141, 20.161072], [3.636153, 6.597779, 21.104581], [5.869502, 7.876561, 21.994306], [3.348469, 4.531717, 0.47782], [5.575551, 5.823127, 1.383176], [7.806815, 7.108035, 2.347068], [3.356165, 4.523543, 3.250229], [5.572239, 5.794267, 3.970528], [7.906755, 6.949628, 5.194116], [3.474287, 6.838563, 16.082607], [3.480278, 4.2601, 15.358028], [5.698907, 5.558124, 14.431977], [3.476982, 6.833329, 13.501326], [3.472478, 4.268812, 12.602585], [5.701036, 5.552647, 11.688684], [3.468281, 6.836816, 10.76147], [3.470975, 4.262519, 9.851151], [5.698617, 5.555986, 8.964137], [3.460498, 6.818157, 8.020358], [3.471889, 4.266353, 7.076805], [5.710699, 5.57257, 6.3989], [3.557929, 1.566219, 17.306608], [5.872577, 2.728004, 18.514964], [8.093169, 4.025807, 19.235473], [3.644691, 1.441141, 20.160383], [5.870964, 2.734438, 21.105103], [8.099516, 4.014982, 21.998944], [5.572591, 0.679766, 0.471394], [7.819802, 1.951218, 1.37868], [10.026551, 3.249322, 2.342421], [5.571913, 0.701767, 3.227455], [7.774932, 1.980415, 3.955381], [10.09715, 3.079707, 5.197826], [5.702531, 2.980026, 16.082008], [10.164199, 8.12015, 15.354953], [7.92935, 1.698227, 14.433263], [5.703723, 2.975484, 13.499257], [10.157453, 8.128224, 12.604385], [7.929248, 1.69234, 11.688893], [5.700667, 2.979206, 10.762687], [5.703275, 0.400299, 9.853261], [7.930517, 1.698165, 8.96441], [5.70111, 2.97294, 8.020806], [5.700447, 0.41511, 7.124371], [7.934769, 1.67449, 6.378366], [5.787127, 5.425559, 17.305847], [8.098046, 6.58972, 18.498848], [10.32118, 7.883351, 19.237465], [5.872206, 5.299245, 20.161796], [8.094507, 6.595078, 21.084437], [10.328736, 7.876257, 21.996333], [7.799172, 4.53303, 0.475454], [10.028984, 5.818186, 1.314865], [12.249212, 7.110453, 2.341552], [7.795572, 4.530423, 3.250669], [10.044109, 5.857138, 3.836549], [12.301626, 6.959511, 5.18246], [7.931172, 6.838972, 16.071269], [7.935086, 4.258686, 15.355863], [10.156581, 5.557307, 14.431149], [7.932309, 6.833742, 13.496694], [7.928322, 4.268401, 12.603332], [10.157581, 5.552689, 11.683561], [7.934085, 6.836741, 10.762121], [7.933259, 4.261047, 9.852708], [10.156565, 5.549121, 8.948825], [7.94834, 6.818395, 8.026788], [7.922365, 4.262071, 7.094014], [10.151549, 5.545696, 6.266073]]}}, {"cell": "clean Σ5(310) tilt boundary", "k_mesh": [4, 3, 2], "energy_eV": -536478.7036538422, "stress_GPa": [[3.341, 0.0, -0.0], [0.0, 1.9473, -0.0], [-0.0, -0.0, 0.4191]], "total_site_moment_bohr_magnetons": 0.0, "start_made_by": "relaxation in the learned potential PET-OMat", "start_angstrom": {"symbols": ["Mo", "Mo", "Mo", "Mo", "Mo", "Mo", "Mo", "Mo", "Mo", "Mo", "Mo", "Mo", "Mo", "Mo", "Mo", "Mo", "Mo", "Mo", "Mo", "Mo", "Mo", "Mo", "Mo", "Mo", "Mo", "Mo", "Mo", "Mo", "Mo", "Mo", "Mo", "Mo", "Mo", "Mo", "Mo", "Mo", "Mo", "Mo", "Mo", "Mo", "Mo", "Mo", "Mo", "Mo", "Mo", "Mo", "Mo", "Mo", "Mo", "Mo", "Mo", "Mo", "Mo", "Mo", "Mo", "Mo", "Mo", "Mo", "Mo", "Mo", "Mo", "Mo", "Mo", "Mo", "Mo", "Mo", "Mo", "Mo", "Mo", "Mo", "Mo", "Mo", "Mo", "Mo", "Mo", "Mo", "Mo", "Mo", "Mo", "Mo", "Mo", "Mo", "Mo", "Mo", "Mo", "Mo", "Mo", "Mo", "Mo", "Mo", "Mo", "Mo", "Mo", "Mo", "Mo", "Mo", "Mo", "Mo", "Mo", "Mo", "Mo", "Mo", "Mo", "Mo", "Mo", "Mo", "Mo", "Mo"], "cell": [[9.4533, 0.0, 0.0], [0.0, 9.964653, 0.0], [0.0, 0.0, 18.447028]], "positions": [[1.595761, 3.231498, 14.533209], [3.253524, 1.236072, 15.439747], [3.229547, 4.246029, 16.446156], [1.664673, 2.236497, 17.459469], [0.089123, 0.262707, 18.42249], [3.229547, 3.235501, 0.988775], [1.677974, 1.263132, 1.995184], [1.595761, 4.250032, 2.901722], [3.5426, 2.213315, 4.105708], [1.96705, 0.285889, 13.329222], [2.338338, 3.231498, 12.125236], [0.680576, 1.236072, 11.218698], [3.855652, 4.246029, 10.212289], [2.269427, 2.236497, 9.198976], [0.693877, 0.262707, 8.235955], [3.855652, 3.235501, 7.222642], [2.256126, 1.263132, 6.216233], [2.338338, 4.250032, 5.309695], [3.171311, 8.213825, 14.533209], [4.829074, 6.218399, 15.439747], [4.805097, 9.228356, 16.446156], [3.240223, 7.218823, 17.459469], [1.664673, 5.245033, 18.42249], [4.805097, 8.217828, 0.988775], [3.253524, 6.245458, 1.995184], [3.171311, 9.232358, 2.901722], [5.11815, 7.195641, 4.105708], [3.5426, 5.268216, 13.329222], [3.913888, 8.213825, 12.125236], [2.256126, 6.218399, 11.218698], [5.431202, 9.228356, 10.212289], [3.844977, 7.218823, 9.198976], [2.269427, 5.245033, 8.235955], [5.431202, 8.217828, 7.222642], [3.831676, 6.245458, 6.216233], [3.913888, 9.232358, 5.309695], [4.746861, 3.231498, 14.533209], [6.404624, 1.236072, 15.439747], [6.380647, 4.246029, 16.446156], [4.815773, 2.236497, 17.459469], [3.240223, 0.262707, 18.42249], [6.380647, 3.235501, 0.988775], [4.829074, 1.263132, 1.995184], [4.746861, 4.250032, 2.901722], [6.6937, 2.213315, 4.105708], [5.11815, 0.285889, 13.329222], [5.489438, 3.231498, 12.125236], [3.831676, 1.236072, 11.218698], [7.006752, 4.246029, 10.212289], [5.420527, 2.236497, 9.198976], [3.844977, 0.262707, 8.235955], [7.006752, 3.235501, 7.222642], [5.407226, 1.263132, 6.216233], [5.489438, 4.250032, 5.309695], [6.322411, 8.213825, 14.533209], [7.980174, 6.218399, 15.439747], [7.956197, 9.228356, 16.446156], [6.391323, 7.218823, 17.459469], [4.815773, 5.245033, 18.42249], [7.956197, 8.217828, 0.988775], [6.404624, 6.245458, 1.995184], [6.322411, 9.232358, 2.901722], [8.26925, 7.195641, 4.105708], [6.6937, 5.268216, 13.329222], [7.064988, 8.213825, 12.125236], [5.407226, 6.218399, 11.218698], [8.582302, 9.228356, 10.212289], [6.996077, 7.218823, 9.198976], [5.420527, 5.245033, 8.235955], [8.582302, 8.217828, 7.222642], [6.982776, 6.245458, 6.216233], [7.064988, 9.232358, 5.309695], [7.897961, 3.231498, 14.533209], [0.102424, 1.236072, 15.439747], [0.078447, 4.246029, 16.446156], [7.966873, 2.236497, 17.459469], [6.391323, 0.262707, 18.42249], [0.078447, 3.235501, 0.988775], [7.980174, 1.263132, 1.995184], [7.897961, 4.250032, 2.901722], [0.3915, 2.213315, 4.105708], [8.26925, 0.285889, 13.329222], [8.640538, 3.231498, 12.125236], [6.982776, 1.236072, 11.218698], [0.704552, 4.246029, 10.212289], [8.571627, 2.236497, 9.198976], [6.996077, 0.262707, 8.235955], [0.704552, 3.235501, 7.222642], [8.558326, 1.263132, 6.216233], [8.640538, 4.250032, 5.309695], [0.020211, 8.213825, 14.533209], [1.677974, 6.218399, 15.439747], [1.653997, 9.228356, 16.446156], [0.089123, 7.218823, 17.459469], [7.966873, 5.245033, 18.42249], [1.653997, 8.217828, 0.988775], [0.102424, 6.245458, 1.995184], [0.020211, 9.232358, 2.901722], [1.96705, 7.195641, 4.105708], [0.3915, 5.268216, 13.329222], [0.762788, 8.213825, 12.125236], [8.558326, 6.218399, 11.218698], [2.280102, 9.228356, 10.212289], [0.693877, 7.218823, 9.198976], [8.571627, 5.245033, 8.235955], [2.280102, 8.217828, 7.222642], [0.680576, 6.245458, 6.216233], [0.762788, 9.232358, 5.309695]]}, "relaxed_by_dft_angstrom": {"symbols": ["Mo", "Mo", "Mo", "Mo", "Mo", "Mo", "Mo", "Mo", "Mo", "Mo", "Mo", "Mo", "Mo", "Mo", "Mo", "Mo", "Mo", "Mo", "Mo", "Mo", "Mo", "Mo", "Mo", "Mo", "Mo", "Mo", "Mo", "Mo", "Mo", "Mo", "Mo", "Mo", "Mo", "Mo", "Mo", "Mo", "Mo", "Mo", "Mo", "Mo", "Mo", "Mo", "Mo", "Mo", "Mo", "Mo", "Mo", "Mo", "Mo", "Mo", "Mo", "Mo", "Mo", "Mo", "Mo", "Mo", "Mo", "Mo", "Mo", "Mo", "Mo", "Mo", "Mo", "Mo", "Mo", "Mo", "Mo", "Mo", "Mo", "Mo", "Mo", "Mo", "Mo", "Mo", "Mo", "Mo", "Mo", "Mo", "Mo", "Mo", "Mo", "Mo", "Mo", "Mo", "Mo", "Mo", "Mo", "Mo", "Mo", "Mo", "Mo", "Mo", "Mo", "Mo", "Mo", "Mo", "Mo", "Mo", "Mo", "Mo", "Mo", "Mo", "Mo", "Mo", "Mo", "Mo", "Mo", "Mo"], "cell": [[9.4533, 0.0, 0.0], [0.0, 9.964653, 0.0], [0.0, 0.0, 18.447028]], "positions": [[1.545399, 3.231397, 14.525687], [3.215386, 1.236383, 15.444027], [3.210681, 4.246553, 16.451432], [1.638104, 2.239576, 17.453276], [0.062554, 0.259628, 18.428683], [3.210681, 3.234977, 0.983498], [1.639836, 1.262821, 1.990903], [1.545399, 4.250133, 2.909244], [3.5426, 2.216938, 4.105708], [1.96705, 0.282266, 13.329222], [2.388701, 3.231397, 12.132758], [0.718713, 1.236383, 11.214417], [3.874518, 4.246553, 10.207012], [2.295996, 2.239576, 9.205169], [0.720446, 0.259628, 8.229762], [3.874518, 3.234977, 7.227918], [2.294263, 1.262821, 6.220513], [2.388701, 4.250133, 5.302173], [3.120949, 8.213724, 14.525687], [4.790936, 6.218709, 15.444027], [4.786231, 9.22888, 16.451432], [3.213654, 7.221902, 17.453276], [1.638104, 5.241955, 18.428683], [4.786231, 8.217304, 0.983498], [3.215386, 6.245147, 1.990903], [3.120949, 9.23246, 2.909244], [5.11815, 7.199264, 4.105708], [3.5426, 5.264593, 13.329222], [3.964251, 8.213724, 12.132758], [2.294263, 6.218709, 11.214417], [5.450068, 9.22888, 10.207012], [3.871546, 7.221902, 9.205169], [2.295996, 5.241955, 8.229762], [5.450068, 8.217304, 7.227918], [3.869813, 6.245147, 6.220513], [3.964251, 9.23246, 5.302173], [4.696499, 3.231397, 14.525687], [6.366486, 1.236383, 15.444027], [6.361781, 4.246553, 16.451432], [4.789204, 2.239576, 17.453276], [3.213654, 0.259628, 18.428683], [6.361781, 3.234977, 0.983498], [4.790936, 1.262821, 1.990903], [4.696499, 4.250133, 2.909244], [6.6937, 2.216938, 4.105708], [5.11815, 0.282266, 13.329222], [5.539801, 3.231397, 12.132758], [3.869813, 1.236383, 11.214417], [7.025618, 4.246553, 10.207012], [5.447096, 2.239576, 9.205169], [3.871546, 0.259628, 8.229762], [7.025618, 3.234977, 7.227918], [5.445363, 1.262821, 6.220513], [5.539801, 4.250133, 5.302173], [6.272049, 8.213724, 14.525687], [7.942036, 6.218709, 15.444027], [7.937331, 9.22888, 16.451432], [6.364754, 7.221902, 17.453276], [4.789204, 5.241955, 18.428683], [7.937331, 8.217304, 0.983498], [6.366486, 6.245147, 1.990903], [6.272049, 9.23246, 2.909244], [8.26925, 7.199264, 4.105708], [6.6937, 5.264593, 13.329222], [7.115351, 8.213724, 12.132758], [5.445363, 6.218709, 11.214417], [8.601168, 9.22888, 10.207012], [7.022646, 7.221902, 9.205169], [5.447096, 5.241955, 8.229762], [8.601168, 8.217304, 7.227918], [7.020913, 6.245147, 6.220513], [7.115351, 9.23246, 5.302173], [7.847599, 3.231397, 14.525687], [0.064286, 1.236383, 15.444027], [0.059581, 4.246553, 16.451432], [7.940304, 2.239576, 17.453276], [6.364754, 0.259628, 18.428683], [0.059581, 3.234977, 0.983498], [7.942036, 1.262821, 1.990903], [7.847599, 4.250133, 2.909244], [0.3915, 2.216938, 4.105708], [8.26925, 0.282266, 13.329222], [8.690901, 3.231397, 12.132758], [7.020913, 1.236383, 11.214417], [0.723418, 4.246553, 10.207012], [8.598196, 2.239576, 9.205169], [7.022646, 0.259628, 8.229762], [0.723418, 3.234977, 7.227918], [8.596463, 1.262821, 6.220513], [8.690901, 4.250133, 5.302173], [-0.030151, 8.213724, 14.525687], [1.639836, 6.218709, 15.444027], [1.635131, 9.22888, 16.451432], [0.062554, 7.221902, 17.453276], [7.940304, 5.241955, 18.428683], [1.635131, 8.217304, 0.983498], [0.064286, 6.245147, 1.990903], [-0.030151, 9.23246, 2.909244], [1.96705, 7.199264, 4.105708], [0.3915, 5.264593, 13.329222], [0.813151, 8.213724, 12.132758], [8.596463, 6.218709, 11.214417], [2.298968, 9.22888, 10.207012], [0.720446, 7.221902, 9.205169], [8.598196, 5.241955, 8.229762], [2.298968, 8.217304, 7.227918], [0.718713, 6.245147, 6.220513], [0.813151, 9.23246, 5.302173]]}}, {"cell": "Σ5(310) tilt boundary with one As", "site": "in place of one Mo, 0.2 Å from site 2, with like sites only 2.54 Å apart, 6 neighbours at 2.53–2.71 Å and the next at 2.99", "energy_from_the_grain_eV": -1.03, "k_mesh": [4, 3, 2], "energy_eV": -536376.3554308627, "stress_GPa": [[3.3764, 0.0933, 0.2994], [0.0933, 2.1788, -0.1343], [0.2994, -0.1343, 0.658]], "total_site_moment_bohr_magnetons": 0.0, "start_made_by": "relaxation in the learned potential PET-OMat", "start_angstrom": {"symbols": ["Mo", "Mo", "Mo", "Mo", "Mo", "Mo", "Mo", "Mo", "Mo", "Mo", "Mo", "Mo", "Mo", "Mo", "Mo", "Mo", "Mo", "Mo", "Mo", "Mo", "Mo", "Mo", "Mo", "Mo", "Mo", "Mo", "Mo", "Mo", "Mo", "Mo", "Mo", "Mo", "Mo", "Mo", "Mo", "Mo", "Mo", "Mo", "Mo", "Mo", "Mo", "Mo", "Mo", "Mo", "Mo", "Mo", "Mo", "Mo", "Mo", "Mo", "Mo", "Mo", "Mo", "Mo", "Mo", "Mo", "Mo", "Mo", "Mo", "Mo", "Mo", "As", "Mo", "Mo", "Mo", "Mo", "Mo", "Mo", "Mo", "Mo", "Mo", "Mo", "Mo", "Mo", "Mo", "Mo", "Mo", "Mo", "Mo", "Mo", "Mo", "Mo", "Mo", "Mo", "Mo", "Mo", "Mo", "Mo", "Mo", "Mo", "Mo", "Mo", "Mo", "Mo", "Mo", "Mo", "Mo", "Mo", "Mo", "Mo", "Mo", "Mo", "Mo", "Mo", "Mo", "Mo", "Mo", "Mo"], "cell": [[9.4533, 0.0, 0.0], [0.0, 9.964653, 0.0], [0.0, 0.0, 18.447028]], "positions": [[1.553154, 3.227135, 14.531301], [3.225821, 1.235457, 15.458056], [3.223325, 4.246768, 16.463526], [1.65282, 2.240122, 17.462459], [0.079668, 0.258941, 18.43093], [3.22325, 3.233026, 0.994569], [1.646527, 1.26435, 1.998626], [1.560502, 4.247945, 2.910139], [3.545928, 2.209021, 4.107916], [1.969724, 0.285156, 13.337072], [2.381294, 3.237299, 12.137067], [0.711564, 1.241806, 11.220801], [3.866514, 4.254437, 10.212354], [2.283459, 2.244528, 9.21156], [0.703115, 0.264813, 8.232257], [3.861125, 3.247402, 7.233637], [2.268278, 1.270456, 6.226811], [2.379907, 4.250916, 5.308804], [3.133999, 8.217372, 14.537531], [4.801924, 6.217197, 15.453972], [4.795892, 9.225121, 16.464187], [3.225946, 7.220124, 17.461285], [1.653482, 5.252347, 18.428636], [4.811413, 8.22614, 1.012744], [3.234673, 6.251148, 1.998934], [3.08619, 9.235291, 2.94104], [5.130776, 7.228604, 4.131539], [3.544595, 5.266735, 13.340478], [3.960723, 8.220857, 12.139856], [2.289133, 6.226651, 11.221385], [5.441897, 9.236981, 10.211524], [3.861706, 7.228676, 9.209054], [2.28532, 5.246737, 8.239548], [5.440667, 8.235694, 7.225679], [3.860915, 6.25503, 6.213315], [3.907482, 9.23843, 5.335764], [4.704367, 3.2297, 14.532921], [6.373811, 1.228877, 15.476789], [6.371839, 4.244862, 16.46303], [4.799648, 2.242437, 17.465409], [3.234431, 0.255902, 18.448095], [6.371882, 3.240405, 0.998073], [4.813266, 1.255874, 2.002348], [4.700036, 4.256215, 2.91619], [6.688198, 2.262203, 4.115504], [5.121789, 0.288725, 13.339274], [5.532293, 3.239303, 12.136565], [3.863146, 1.243802, 11.224017], [7.017607, 4.255538, 10.21192], [5.435608, 2.247155, 9.209249], [3.858633, 0.26949, 8.241711], [7.012573, 3.242338, 7.236432], [5.420456, 1.276529, 6.223695], [5.531477, 4.264712, 5.304743], [6.280095, 8.216727, 14.533886], [7.951101, 6.216187, 15.44821], [7.951873, 9.228081, 16.449255], [6.375064, 7.219423, 17.46328], [4.80393, 5.244866, 18.441793], [7.972823, 8.203541, 0.952655], [6.39257, 6.23895, 2.021712], [6.362309, 9.190364, 2.837775], [8.305574, 7.155135, 4.128267], [6.695013, 5.265446, 13.3361], [7.110657, 8.219939, 12.137115], [5.440402, 6.227337, 11.220202], [8.591387, 9.23333, 10.205607], [7.012068, 7.232762, 9.203963], [5.43762, 5.255961, 8.231662], [8.572802, 8.231418, 7.212877], [7.008445, 6.257283, 6.223384], [7.055411, 9.264085, 5.259666], [7.850835, 3.228012, 14.531054], [0.071635, 1.235329, 15.450913], [0.06977, 4.244651, 16.460378], [7.9561, 2.241046, 17.461506], [6.382413, 0.257841, 18.445201], [0.074467, 3.22611, 0.990211], [7.958225, 1.26525, 1.999963], [7.871971, 4.246961, 2.908207], [0.391551, 2.213491, 4.117942], [8.270431, 0.284632, 13.334661], [8.68249, 3.234857, 12.13643], [7.013579, 1.243398, 11.219947], [0.715114, 4.25221, 10.211414], [8.585444, 2.244432, 9.206939], [7.009266, 0.264114, 8.223238], [0.710378, 3.240118, 7.234257], [8.563171, 1.258336, 6.215625], [8.679464, 4.25157, 5.312208], [-0.020751, 8.214844, 14.533781], [1.652609, 6.215419, 15.434782], [1.649392, 9.228827, 16.461881], [0.081678, 7.217884, 17.451639], [7.954106, 5.234768, 18.431097], [1.659822, 8.217513, 0.987818], [0.087472, 6.236699, 1.983309], [-0.008495, 9.215701, 2.90175], [1.967237, 7.178893, 4.121755], [0.392881, 5.262458, 13.336228], [0.808383, 8.219127, 12.137642], [8.590654, 6.225809, 11.219868], [2.289524, 9.234835, 10.213638], [0.709327, 7.226006, 9.213436], [8.587884, 5.253711, 8.233807], [2.280647, 8.220841, 7.236512], [0.702094, 6.24758, 6.224477], [0.790079, 9.231925, 5.310887]]}, "relaxed_by_dft_angstrom": {"symbols": ["Mo", "Mo", "Mo", "Mo", "Mo", "Mo", "Mo", "Mo", "Mo", "Mo", "Mo", "Mo", "Mo", "Mo", "Mo", "Mo", "Mo", "Mo", "Mo", "Mo", "Mo", "Mo", "Mo", "Mo", "Mo", "Mo", "Mo", "Mo", "Mo", "Mo", "Mo", "Mo", "Mo", "Mo", "Mo", "Mo", "Mo", "Mo", "Mo", "Mo", "Mo", "Mo", "Mo", "Mo", "Mo", "Mo", "Mo", "Mo", "Mo", "Mo", "Mo", "Mo", "Mo", "Mo", "Mo", "Mo", "Mo", "Mo", "Mo", "Mo", "Mo", "As", "Mo", "Mo", "Mo", "Mo", "Mo", "Mo", "Mo", "Mo", "Mo", "Mo", "Mo", "Mo", "Mo", "Mo", "Mo", "Mo", "Mo", "Mo", "Mo", "Mo", "Mo", "Mo", "Mo", "Mo", "Mo", "Mo", "Mo", "Mo", "Mo", "Mo", "Mo", "Mo", "Mo", "Mo", "Mo", "Mo", "Mo", "Mo", "Mo", "Mo", "Mo", "Mo", "Mo", "Mo", "Mo", "Mo"], "cell": [[9.4533, 0.0, 0.0], [0.0, 9.964653, 0.0], [0.0, 0.0, 18.447028]], "positions": [[1.551143, 3.22319, 14.528715], [3.226079, 1.232973, 15.46115], [3.221333, 4.239467, 16.465703], [1.650563, 2.235702, 17.463763], [0.085237, 0.256182, 18.42446], [3.223067, 3.225045, 1.00008], [1.648039, 1.260421, 2.000366], [1.550805, 4.24799, 2.915268], [3.552593, 2.210911, 4.111414], [1.970187, 0.286313, 13.334175], [2.377824, 3.242531, 12.136827], [0.708783, 1.244412, 11.221145], [3.866694, 4.256062, 10.212036], [2.28206, 2.246538, 9.213674], [0.701814, 0.268473, 8.233647], [3.861806, 3.249334, 7.235003], [2.259562, 1.276372, 6.229421], [2.393518, 4.253823, 5.307266], [3.137125, 8.216061, 14.541596], [4.805605, 6.211333, 15.454987], [4.794087, 9.223307, 16.458963], [3.226078, 7.21485, 17.46016], [1.654087, 5.245774, 18.430481], [4.802833, 8.22036, 1.0022], [3.236089, 6.245602, 2.001216], [3.091517, 9.230585, 2.939213], [5.126294, 7.280163, 4.124763], [3.541536, 5.266714, 13.344159], [3.968069, 8.218528, 12.143845], [2.287259, 6.226215, 11.221863], [5.441994, 9.238933, 10.21397], [3.862565, 7.231793, 9.208684], [2.283337, 5.252286, 8.240907], [5.439562, 8.235991, 7.224926], [3.859919, 6.256743, 6.206705], [3.885494, 9.242025, 5.338099], [4.701272, 3.225849, 14.529544], [6.375177, 1.224637, 15.478355], [6.369508, 4.237276, 16.460739], [4.797757, 2.23769, 17.465367], [3.230469, 0.255622, 18.448364], [6.369864, 3.239918, 1.003263], [4.817772, 1.248067, 2.018057], [4.703288, 4.259534, 2.91872], [6.688817, 2.258794, 4.121141], [5.121127, 0.29151, 13.339699], [5.53055, 3.242351, 12.13691], [3.860525, 1.244218, 11.226728], [7.017818, 4.256374, 10.209441], [5.437438, 2.250209, 9.211318], [3.85616, 0.27288, 8.245287], [7.014197, 3.247918, 7.233422], [5.402591, 1.283487, 6.228825], [5.535946, 4.263414, 5.301707], [6.28054, 8.213071, 14.53257], [7.954416, 6.210835, 15.446961], [7.94894, 9.225783, 16.446726], [6.375548, 7.207804, 17.457024], [4.807072, 5.239418, 18.441224], [7.978595, 8.193705, 0.941143], [6.399292, 6.248807, 2.01777], [6.421386, 9.184795, 2.817352], [8.306251, 7.175392, 4.136763], [6.693915, 5.261226, 13.338152], [7.113502, 8.221209, 12.139642], [5.438175, 6.226907, 11.219164], [8.592309, 9.234366, 10.208633], [7.010824, 7.236484, 9.204608], [5.435459, 5.259323, 8.230705], [8.570662, 8.236524, 7.213477], [7.002424, 6.259916, 6.226058], [7.036534, 9.274378, 5.26914], [7.845857, 3.221077, 14.52796], [0.075226, 1.231595, 15.451261], [0.06757, 4.236952, 16.460981], [7.954147, 2.2369, 17.461077], [6.379515, 0.25247, 18.454164], [0.073633, 3.223296, 0.992154], [7.97028, 1.257259, 1.990453], [7.86089, 4.242628, 2.910089], [0.385117, 2.222184, 4.121609], [8.270593, 0.287828, 13.335371], [8.681263, 3.235642, 12.137022], [7.011638, 1.243319, 11.21828], [0.714849, 4.254786, 10.211549], [8.586336, 2.246741, 9.208779], [7.010259, 0.27, 8.224841], [0.708638, 3.24563, 7.231471], [8.555105, 1.26453, 6.212616], [8.686632, 4.265082, 5.304153], [-0.024843, 8.210487, 14.532674], [1.65773, 6.213079, 15.434826], [1.648351, 9.224797, 16.457303], [0.086219, 7.208695, 17.443321], [7.954283, 5.230412, 18.432473], [1.660648, 8.213493, 0.984946], [0.092079, 6.22777, 1.98869], [0.009029, 9.197512, 2.896889], [1.97113, 7.179382, 4.123938], [0.390403, 5.260459, 13.334314], [0.812029, 8.22151, 12.140414], [8.588881, 6.224869, 11.218663], [2.290993, 9.23357, 10.217728], [0.709914, 7.229226, 9.213323], [8.584281, 5.255512, 8.232594], [2.277482, 8.223462, 7.234221], [0.701649, 6.255068, 6.227304], [0.785276, 9.238899, 5.309832]]}}, {"cell": "Σ5(310) tilt boundary with one As", "site": "in place of one Mo, 0.4 Å from site 1, 8 neighbours at 2.58–3.00 Å and the next at 3.19", "energy_from_the_grain_eV": -0.891, "k_mesh": [4, 3, 2], "energy_eV": -536376.2171443372, "stress_GPa": [[3.3961, -0.0349, -0.4788], [-0.0349, 2.0845, -0.1088], [-0.4788, -0.1088, 0.2817]], "total_site_moment_bohr_magnetons": 0.0, "start_made_by": "relaxation in the learned potential PET-OMat", "start_angstrom": {"symbols": ["Mo", "Mo", "Mo", "Mo", "Mo", "Mo", "Mo", "Mo", "Mo", "Mo", "Mo", "Mo", "Mo", "Mo", "Mo", "Mo", "Mo", "Mo", "Mo", "Mo", "Mo", "Mo", "Mo", "Mo", "Mo", "Mo", "Mo", "Mo", "Mo", "Mo", "Mo", "Mo", "Mo", "Mo", "Mo", "Mo", "Mo", "Mo", "Mo", "Mo", "Mo", "Mo", "Mo", "Mo", "As", "Mo", "Mo", "Mo", "Mo", "Mo", "Mo", "Mo", "Mo", "Mo", "Mo", "Mo", "Mo", "Mo", "Mo", "Mo", "Mo", "Mo", "Mo", "Mo", "Mo", "Mo", "Mo", "Mo", "Mo", "Mo", "Mo", "Mo", "Mo", "Mo", "Mo", "Mo", "Mo", "Mo", "Mo", "Mo", "Mo", "Mo", "Mo", "Mo", "Mo", "Mo", "Mo", "Mo", "Mo", "Mo", "Mo", "Mo", "Mo", "Mo", "Mo", "Mo", "Mo", "Mo", "Mo", "Mo", "Mo", "Mo", "Mo", "Mo", "Mo", "Mo", "Mo", "Mo"], "cell": [[9.4533, 0.0, 0.0], [0.0, 9.964653, 0.0], [0.0, 0.0, 18.447028]], "positions": [[1.530211, 3.234467, 14.529792], [3.200152, 1.237003, 15.446516], [3.187266, 4.249257, 16.452272], [1.605913, 2.240593, 17.461497], [0.041114, 0.25386, 18.437291], [3.161199, 3.239652, 0.972918], [1.599141, 1.262573, 1.99574], [1.503652, 4.248782, 2.922717], [3.533422, 2.207488, 4.088312], [1.96973, 0.288751, 13.336497], [2.4081, 3.239679, 12.141936], [0.740032, 1.245771, 11.220538], [3.904051, 4.256802, 10.211048], [2.333134, 2.251364, 9.21088], [0.748144, 0.27298, 8.227195], [3.931109, 3.248069, 7.223091], [2.349724, 1.270224, 6.231917], [2.444074, 4.259353, 5.303417], [3.109008, 8.214288, 14.528364], [4.777889, 6.219788, 15.449485], [4.768064, 9.226191, 16.452849], [3.188573, 7.22092, 17.460285], [1.605381, 5.241817, 18.441941], [4.759894, 8.211236, 0.985214], [3.194045, 6.237367, 1.998124], [3.09607, 9.22893, 2.917249], [5.119921, 7.189306, 4.114661], [3.546063, 5.273509, 13.335509], [3.978755, 8.22167, 12.136712], [2.314371, 6.229096, 11.220039], [5.475635, 9.239847, 10.21003], [3.901576, 7.233014, 9.206524], [2.335626, 5.252041, 8.233526], [5.484308, 8.232751, 7.226834], [3.907384, 6.246996, 6.224536], [4.000872, 9.241231, 5.305748], [4.683618, 3.235689, 14.522887], [6.354334, 1.2373, 15.449282], [6.342204, 4.246571, 16.458842], [4.755005, 2.239324, 17.431374], [3.179917, 0.253945, 18.423575], [6.305261, 3.251704, 0.946375], [4.726747, 1.255953, 1.922233], [4.650191, 4.268582, 2.897935], [6.413525, 2.046733, 3.960218], [5.121927, 0.285942, 13.335174], [5.558219, 3.242393, 12.141241], [3.890568, 1.246227, 11.220486], [7.053784, 4.259299, 10.217184], [5.479134, 2.251162, 9.21757], [3.898195, 0.265906, 8.242319], [7.093967, 3.263411, 7.269544], [5.51537, 1.296874, 6.250964], [5.65483, 4.208412, 5.27836], [6.263082, 8.213721, 14.529029], [7.928867, 6.217152, 15.463635], [7.920558, 9.226826, 16.461598], [6.344987, 7.220548, 17.462347], [4.756507, 5.247659, 18.423964], [7.911007, 8.214693, 0.999399], [6.352732, 6.228834, 2.006153], [6.235015, 9.197699, 2.903811], [8.272929, 7.195327, 4.106935], [6.698911, 5.274765, 13.338607], [7.12964, 8.22358, 12.139731], [5.465382, 6.230074, 11.217556], [8.626193, 9.238454, 10.213064], [7.050372, 7.236264, 9.210807], [5.481789, 5.253893, 8.2274], [8.629408, 8.226818, 7.229473], [7.04556, 6.250315, 6.226604], [7.153429, 9.249168, 5.300473], [7.835982, 3.235556, 14.532119], [0.049302, 1.235689, 15.455428], [0.037515, 4.245515, 16.466842], [7.917581, 2.236723, 17.460389], [6.344958, 0.259352, 18.425726], [0.009642, 3.232501, 1.012761], [7.880502, 1.279456, 1.997952], [7.730122, 4.155751, 2.983203], [0.439106, 2.220965, 4.150801], [8.274019, 0.286837, 13.338641], [8.710197, 3.241319, 12.147526], [7.040971, 1.248108, 11.223565], [0.753922, 4.259436, 10.220926], [8.637172, 2.253517, 9.233632], [7.054375, 0.276782, 8.238744], [0.777728, 3.248101, 7.24617], [8.665243, 1.280339, 6.265549], [8.761628, 4.28169, 5.315957], [-0.04199, 8.213227, 14.532777], [1.624578, 6.218587, 15.455842], [1.61525, 9.225351, 16.450882], [0.039905, 7.219857, 17.470027], [7.915412, 5.236487, 18.460049], [1.605521, 8.22497, 0.992784], [0.037529, 6.237531, 2.013861], [-0.066279, 9.246476, 2.924479], [1.970676, 7.20052, 4.113136], [0.395635, 5.273505, 13.340018], [0.828237, 8.223214, 12.139959], [8.616403, 6.231399, 11.225449], [2.324372, 9.23642, 10.220296], [0.751513, 7.235003, 9.212491], [8.639396, 5.261774, 8.248694], [2.333297, 8.233735, 7.232455], [0.751273, 6.250166, 6.231201], [0.846265, 9.235017, 5.304448]]}, "relaxed_by_dft_angstrom": {"symbols": ["Mo", "Mo", "Mo", "Mo", "Mo", "Mo", "Mo", "Mo", "Mo", "Mo", "Mo", "Mo", "Mo", "Mo", "Mo", "Mo", "Mo", "Mo", "Mo", "Mo", "Mo", "Mo", "Mo", "Mo", "Mo", "Mo", "Mo", "Mo", "Mo", "Mo", "Mo", "Mo", "Mo", "Mo", "Mo", "Mo", "Mo", "Mo", "Mo", "Mo", "Mo", "Mo", "Mo", "Mo", "As", "Mo", "Mo", "Mo", "Mo", "Mo", "Mo", "Mo", "Mo", "Mo", "Mo", "Mo", "Mo", "Mo", "Mo", "Mo", "Mo", "Mo", "Mo", "Mo", "Mo", "Mo", "Mo", "Mo", "Mo", "Mo", "Mo", "Mo", "Mo", "Mo", "Mo", "Mo", "Mo", "Mo", "Mo", "Mo", "Mo", "Mo", "Mo", "Mo", "Mo", "Mo", "Mo", "Mo", "Mo", "Mo", "Mo", "Mo", "Mo", "Mo", "Mo", "Mo", "Mo", "Mo", "Mo", "Mo", "Mo", "Mo", "Mo", "Mo", "Mo", "Mo", "Mo", "Mo"], "cell": [[9.4533, 0.0, 0.0], [0.0, 9.964653, 0.0], [0.0, 0.0, 18.447028]], "positions": [[1.52778, 3.234039, 14.526629], [3.201863, 1.233973, 15.447197], [3.184634, 4.247738, 16.45064], [1.604648, 2.241287, 17.455335], [0.040625, 0.250666, 18.430335], [3.157527, 3.245287, 0.969337], [1.610909, 1.261976, 1.991463], [1.508454, 4.250384, 2.919084], [3.505527, 2.214993, 4.081467], [1.968467, 0.290648, 13.335793], [2.411315, 3.238896, 12.146339], [0.739658, 1.242139, 11.217388], [3.904832, 4.253206, 10.211988], [2.333482, 2.252783, 9.214835], [0.745515, 0.273535, 8.228921], [3.937512, 3.237314, 7.214437], [2.341404, 1.273518, 6.232992], [2.450416, 4.265281, 5.307178], [3.103411, 8.214442, 14.526513], [4.780811, 6.216863, 15.453789], [4.765197, 9.222484, 16.45174], [3.187756, 7.221909, 17.461006], [1.603533, 5.239123, 18.442446], [4.763834, 8.213578, 0.992458], [3.204796, 6.240667, 1.995981], [3.108004, 9.23325, 2.928526], [5.112899, 7.20318, 4.111302], [3.547855, 5.276009, 13.334943], [3.981287, 8.22315, 12.140467], [2.314593, 6.226003, 11.219098], [5.48117, 9.239175, 10.212584], [3.903905, 7.228521, 9.211533], [2.339324, 5.251887, 8.233517], [5.483234, 8.234256, 7.227269], [3.903772, 6.246519, 6.231437], [3.98476, 9.24129, 5.313691], [4.682719, 3.238543, 14.521244], [6.355712, 1.236514, 15.450151], [6.34059, 4.244524, 16.461207], [4.753689, 2.240022, 17.431521], [3.178552, 0.255265, 18.419959], [6.299612, 3.247186, 0.959433], [4.734492, 1.259013, 1.918994], [4.65146, 4.2657, 2.89961], [6.354978, 2.059713, 3.924515], [5.12189, 0.289089, 13.335176], [5.562556, 3.243479, 12.143996], [3.889397, 1.245251, 11.220323], [7.055149, 4.257784, 10.216907], [5.479899, 2.24966, 9.219094], [3.897929, 0.264046, 8.25059], [7.1053, 3.261865, 7.258801], [5.513652, 1.290504, 6.248839], [5.654415, 4.198204, 5.276065], [6.257739, 8.213952, 14.526052], [7.930056, 6.216229, 15.465565], [7.914945, 9.22422, 16.45908], [6.344175, 7.220977, 17.462609], [4.755969, 5.252444, 18.426976], [7.913828, 8.21771, 1.003925], [6.365495, 6.227586, 2.009027], [6.244538, 9.201802, 2.911536], [8.284431, 7.203721, 4.121482], [6.699186, 5.277132, 13.339817], [7.134761, 8.223719, 12.143978], [5.464801, 6.230003, 11.216675], [8.628427, 9.237725, 10.213276], [7.052188, 7.236114, 9.213301], [5.4855, 5.253597, 8.228097], [8.627196, 8.227997, 7.225953], [7.034754, 6.247461, 6.22313], [7.142119, 9.252132, 5.298983], [7.831423, 3.235852, 14.529496], [0.052056, 1.234561, 15.455156], [0.035969, 4.241111, 16.465297], [7.916357, 2.233867, 17.45781], [6.348943, 0.255439, 18.424074], [0.007091, 3.219049, 1.018041], [7.891301, 1.269251, 2.00653], [7.744412, 4.145856, 2.984062], [0.452398, 2.232566, 4.159266], [8.273309, 0.28975, 13.337721], [8.71367, 3.245204, 12.150041], [7.04114, 1.246075, 11.225087], [0.75761, 4.259293, 10.220812], [8.638132, 2.257114, 9.233465], [7.050056, 0.275681, 8.239746], [0.783974, 3.252576, 7.244595], [8.655799, 1.28558, 6.269963], [8.768793, 4.283885, 5.302352], [-0.046079, 8.211188, 14.528842], [1.626057, 6.215998, 15.457514], [1.610105, 9.223755, 16.452159], [0.038586, 7.215647, 17.467242], [7.913372, 5.239202, 18.457843], [1.607806, 8.220742, 0.996175], [0.042267, 6.230327, 2.010466], [-0.04566, 9.245123, 2.922812], [1.966756, 7.198992, 4.112012], [0.394277, 5.277645, 13.340231], [0.831599, 8.223726, 12.142373], [8.615477, 6.227676, 11.220627], [2.328604, 9.235585, 10.218357], [0.753342, 7.237652, 9.212072], [8.641687, 5.264885, 8.24575], [2.332599, 8.233972, 7.230782], [0.739821, 6.253327, 6.236797], [0.833871, 9.239757, 5.301014]]}}, {"cell": "Σ5(310) tilt boundary with one As", "site": "in place of one Mo, 0.0 Å from site 3, 13 neighbours at 2.64–3.19 Å and the next at 4.04", "energy_from_the_grain_eV": -0.418, "k_mesh": [4, 3, 2], "energy_eV": -536375.744842407, "stress_GPa": [[3.5723, -0.1843, -0.0096], [-0.1843, 2.1949, 0.0478], [-0.0096, 0.0478, 0.492]], "total_site_moment_bohr_magnetons": 0.0, "start_made_by": "relaxation in the learned potential PET-OMat", "start_angstrom": {"symbols": ["Mo", "Mo", "Mo", "Mo", "Mo", "Mo", "Mo", "Mo", "Mo", "Mo", "Mo", "Mo", "Mo", "Mo", "Mo", "Mo", "Mo", "Mo", "Mo", "Mo", "Mo", "Mo", "Mo", "Mo", "Mo", "Mo", "Mo", "Mo", "Mo", "Mo", "Mo", "Mo", "Mo", "Mo", "Mo", "Mo", "Mo", "Mo", "Mo", "Mo", "Mo", "Mo", "As", "Mo", "Mo", "Mo", "Mo", "Mo", "Mo", "Mo", "Mo", "Mo", "Mo", "Mo", "Mo", "Mo", "Mo", "Mo", "Mo", "Mo", "Mo", "Mo", "Mo", "Mo", "Mo", "Mo", "Mo", "Mo", "Mo", "Mo", "Mo", "Mo", "Mo", "Mo", "Mo", "Mo", "Mo", "Mo", "Mo", "Mo", "Mo", "Mo", "Mo", "Mo", "Mo", "Mo", "Mo", "Mo", "Mo", "Mo", "Mo", "Mo", "Mo", "Mo", "Mo", "Mo", "Mo", "Mo", "Mo", "Mo", "Mo", "Mo", "Mo", "Mo", "Mo", "Mo", "Mo", "Mo"], "cell": [[9.4533, 0.0, 0.0], [0.0, 9.964653, 0.0], [0.0, 0.0, 18.447028]], "positions": [[1.545995, 3.235268, 14.531515], [3.213013, 1.239423, 15.44755], [3.209379, 4.252181, 16.456163], [1.638079, 2.24307, 17.459662], [0.055614, 0.263833, 18.434663], [3.212714, 3.23759, 0.982456], [1.634633, 1.254824, 1.995955], [1.554077, 4.245228, 2.908769], [3.558726, 2.178774, 4.133761], [1.966794, 0.283876, 13.340104], [2.391007, 3.230572, 12.139163], [0.719325, 1.237779, 11.219608], [3.877025, 4.2456, 10.212458], [2.298917, 2.238085, 9.20801], [0.720539, 0.258186, 8.23662], [3.87965, 3.231335, 7.22858], [2.299273, 1.263574, 6.219763], [2.402994, 4.233146, 5.294223], [3.119035, 8.217483, 14.532937], [4.78881, 6.222644, 15.450017], [4.785373, 9.233624, 16.462082], [3.209129, 7.220296, 17.457598], [1.640022, 5.241375, 18.435647], [4.770032, 8.204996, 0.983438], [3.220814, 6.233625, 2.005671], [3.094539, 9.215955, 2.914948], [5.110918, 7.184841, 4.100245], [3.54388, 5.26369, 13.336138], [3.964948, 8.21572, 12.13949], [2.295992, 6.218751, 11.219977], [5.451559, 9.229452, 10.211797], [3.873343, 7.22119, 9.210921], [2.300366, 5.239155, 8.23182], [5.453176, 8.217491, 7.23054], [3.871273, 6.239857, 6.226303], [3.955396, 9.218087, 5.311924], [4.699944, 3.229751, 14.547016], [6.366283, 1.239672, 15.45286], [6.363862, 4.256267, 16.452771], [4.787373, 2.241257, 17.463866], [3.205869, 0.253876, 18.432699], [6.381827, 3.264681, 0.973369], [4.812967, 1.304869, 1.99737], [4.722021, 4.253536, 2.903617], [6.749164, 2.259582, 4.144372], [5.117745, 0.287591, 13.337469], [5.541056, 3.232446, 12.139907], [3.870867, 1.237268, 11.217999], [7.026947, 4.246678, 10.213845], [5.449524, 2.238784, 9.205316], [3.873404, 0.258136, 8.231315], [7.028215, 3.237812, 7.231931], [5.448789, 1.257379, 6.211363], [5.548711, 4.258198, 5.309138], [6.269416, 8.220378, 14.533779], [7.938676, 6.225065, 15.455342], [7.936784, 9.23522, 16.465723], [6.365059, 7.228707, 17.459716], [4.789034, 5.255628, 18.433588], [7.921814, 8.232182, 0.997378], [6.374776, 6.261366, 2.003621], [6.223566, 9.264181, 2.925697], [8.259879, 7.202144, 4.102165], [6.692913, 5.266365, 13.335679], [7.115387, 8.216228, 12.139788], [5.445838, 6.22092, 11.220348], [8.601797, 9.230433, 10.210387], [7.024262, 7.222466, 9.211187], [5.450178, 5.240835, 8.236198], [8.60158, 8.218653, 7.228079], [7.024013, 6.249319, 6.227806], [7.111099, 9.235752, 5.289089], [7.846727, 3.235635, 14.53203], [0.062845, 1.238522, 15.453731], [0.060391, 4.252101, 16.458004], [7.940722, 2.244581, 17.460781], [6.35663, 0.269152, 18.448003], [0.068305, 3.245318, 0.983298], [7.96037, 1.280979, 2.006857], [7.865956, 4.265303, 2.907719], [0.40793, 2.220124, 4.117888], [8.266827, 0.285591, 13.33956], [8.692462, 3.232763, 12.13859], [7.020632, 1.23884, 11.218445], [0.72555, 4.246509, 10.212597], [8.599973, 2.240337, 9.209481], [7.02379, 0.26004, 8.230534], [0.728465, 3.234992, 7.232906], [8.599856, 1.263036, 6.224618], [8.70158, 4.254315, 5.305938], [-0.037243, 8.215012, 14.518875], [1.637376, 6.223827, 15.453976], [1.633019, 9.233079, 16.463552], [0.060895, 7.238184, 17.456007], [7.941084, 5.248591, 18.436206], [1.627079, 8.21653, 0.991708], [0.069399, 6.250702, 1.993956], [-0.044544, 9.232856, 2.917801], [1.96081, 7.196699, 4.104771], [0.391995, 5.266414, 13.335459], [0.814066, 8.214257, 12.138003], [8.596671, 6.22083, 11.219853], [2.301157, 9.229326, 10.21118], [0.721791, 7.222105, 9.2117], [8.601865, 5.242426, 8.233882], [2.297334, 8.214925, 7.233624], [0.72117, 6.246379, 6.233197], [0.813834, 9.234304, 5.305078]]}, "relaxed_by_dft_angstrom": {"symbols": ["Mo", "Mo", "Mo", "Mo", "Mo", "Mo", "Mo", "Mo", "Mo", "Mo", "Mo", "Mo", "Mo", "Mo", "Mo", "Mo", "Mo", "Mo", "Mo", "Mo", "Mo", "Mo", "Mo", "Mo", "Mo", "Mo", "Mo", "Mo", "Mo", "Mo", "Mo", "Mo", "Mo", "Mo", "Mo", "Mo", "Mo", "Mo", "Mo", "Mo", "Mo", "Mo", "As", "Mo", "Mo", "Mo", "Mo", "Mo", "Mo", "Mo", "Mo", "Mo", "Mo", "Mo", "Mo", "Mo", "Mo", "Mo", "Mo", "Mo", "Mo", "Mo", "Mo", "Mo", "Mo", "Mo", "Mo", "Mo", "Mo", "Mo", "Mo", "Mo", "Mo", "Mo", "Mo", "Mo", "Mo", "Mo", "Mo", "Mo", "Mo", "Mo", "Mo", "Mo", "Mo", "Mo", "Mo", "Mo", "Mo", "Mo", "Mo", "Mo", "Mo", "Mo", "Mo", "Mo", "Mo", "Mo", "Mo", "Mo", "Mo", "Mo", "Mo", "Mo", "Mo", "Mo", "Mo", "Mo"], "cell": [[9.4533, 0.0, 0.0], [0.0, 9.964653, 0.0], [0.0, 0.0, 18.447028]], "positions": [[1.544055, 3.239238, 14.530926], [3.213523, 1.239954, 15.443682], [3.20952, 4.254828, 16.452173], [1.632116, 2.246854, 17.451605], [0.059489, 0.272366, 18.43518], [3.198059, 3.25503, 0.969095], [1.649815, 1.266144, 1.990538], [1.555094, 4.251856, 2.91798], [3.57952, 2.163961, 4.148873], [1.964266, 0.27867, 13.342194], [2.391383, 3.228854, 12.141913], [0.716828, 1.235792, 11.22121], [3.87673, 4.241412, 10.214413], [2.299084, 2.235105, 9.208282], [0.71869, 0.255944, 8.240783], [3.880465, 3.228093, 7.230407], [2.294254, 1.254731, 6.218628], [2.403889, 4.222253, 5.295317], [3.120005, 8.212136, 14.531861], [4.787394, 6.221079, 15.450891], [4.784681, 9.230072, 16.45508], [3.213145, 7.224637, 17.461232], [1.63493, 5.248955, 18.434448], [4.771026, 8.221308, 0.986713], [3.230056, 6.237485, 2.011727], [3.111113, 9.235069, 2.921054], [5.123501, 7.19789, 4.100947], [3.544308, 5.262611, 13.333233], [3.964682, 8.212978, 12.141973], [2.292238, 6.214882, 11.218753], [5.451716, 9.22598, 10.213922], [3.871729, 7.216282, 9.210638], [2.299763, 5.235203, 8.229574], [5.451898, 8.21311, 7.236861], [3.871196, 6.237526, 6.220951], [3.939222, 9.208821, 5.330519], [4.695006, 3.229221, 14.543422], [6.36514, 1.242827, 15.444966], [6.360811, 4.25742, 16.448571], [4.790218, 2.242798, 17.463638], [3.193874, 0.25138, 18.417699], [6.375314, 3.271752, 0.968673], [4.801938, 1.295244, 1.960807], [4.743148, 4.241712, 2.902324], [6.750999, 2.257945, 4.146974], [5.114607, 0.282854, 13.334775], [5.544109, 3.231364, 12.141276], [3.867754, 1.233752, 11.221934], [7.027388, 4.243513, 10.215292], [5.448498, 2.236401, 9.205954], [3.87042, 0.256688, 8.237543], [7.030441, 3.238544, 7.233084], [5.440726, 1.255215, 6.210478], [5.542768, 4.26622, 5.310892], [6.265438, 8.219954, 14.53105], [7.936088, 6.224149, 15.459095], [7.937255, 9.233933, 16.460334], [6.366418, 7.229083, 17.460523], [4.790236, 5.262206, 18.439293], [7.930921, 8.225613, 1.002395], [6.376357, 6.266821, 2.000564], [6.240493, 9.273739, 2.92803], [8.253613, 7.205342, 4.106176], [6.69126, 5.268234, 13.332323], [7.117522, 8.216969, 12.143932], [5.442623, 6.217764, 11.219089], [8.600708, 9.228901, 10.214434], [7.024096, 7.22136, 9.213393], [5.450743, 5.238771, 8.236308], [8.598889, 8.213576, 7.235718], [7.022194, 6.249679, 6.229403], [7.100216, 9.240168, 5.294361], [7.844871, 3.239825, 14.532949], [0.063183, 1.24066, 15.452574], [0.058589, 4.254744, 16.457335], [7.942372, 2.246329, 17.454373], [6.37354, 0.265904, 18.424526], [0.064994, 3.246574, 0.985784], [7.959081, 1.281982, 2.001516], [7.868372, 4.266469, 2.915281], [0.411684, 2.216554, 4.11661], [8.258775, 0.290621, 13.34672], [8.692573, 3.232013, 12.140839], [7.018056, 1.235112, 11.216692], [0.725274, 4.244758, 10.215129], [8.599332, 2.238586, 9.211542], [7.022482, 0.259816, 8.232061], [0.730936, 3.232568, 7.233822], [8.593295, 1.2638, 6.228595], [8.712308, 4.250979, 5.301653], [-0.037201, 8.213229, 14.516378], [1.635707, 6.222777, 15.455966], [1.628023, 9.234012, 16.454842], [0.064395, 7.2418, 17.457454], [7.942864, 5.249741, 18.434867], [1.632045, 8.217237, 0.997703], [0.075357, 6.253055, 1.994898], [-0.034039, 9.235572, 2.920186], [1.962424, 7.211777, 4.104202], [0.390586, 5.267106, 13.330983], [0.811778, 8.212028, 12.141561], [8.592675, 6.217564, 11.218367], [2.300205, 9.22671, 10.213186], [0.720426, 7.2185, 9.212111], [8.601911, 5.239552, 8.234181], [2.293071, 8.211459, 7.237325], [0.723877, 6.242106, 6.228254], [0.802335, 9.229042, 5.31335]]}}, {"cell": "Σ5(310) tilt boundary with one As", "site": "interstitial, 8 neighbours at 2.41–2.59 Å and the next at 3.21", "energy_from_the_grain_eV": -0.389, "k_mesh": [4, 3, 2], "energy_eV": -541343.1813803604, "stress_GPa": [[1.2865, -0.0, 0.7382], [-0.0, 0.2616, -0.0], [0.7382, -0.0, -2.5577]], "total_site_moment_bohr_magnetons": 0.0, "start_made_by": "relaxation in the learned potential PET-OMat", "start_angstrom": {"symbols": ["Mo", "Mo", "Mo", "Mo", "Mo", "Mo", "Mo", "Mo", "Mo", "Mo", "Mo", "Mo", "Mo", "Mo", "Mo", "Mo", "Mo", "Mo", "Mo", "Mo", "Mo", "Mo", "Mo", "Mo", "Mo", "Mo", "Mo", "Mo", "Mo", "Mo", "Mo", "Mo", "Mo", "Mo", "Mo", "Mo", "Mo", "Mo", "Mo", "Mo", "Mo", "Mo", "Mo", "Mo", "Mo", "Mo", "Mo", "Mo", "Mo", "Mo", "Mo", "Mo", "Mo", "Mo", "Mo", "Mo", "Mo", "Mo", "Mo", "Mo", "Mo", "Mo", "Mo", "Mo", "Mo", "Mo", "Mo", "Mo", "Mo", "Mo", "Mo", "Mo", "Mo", "Mo", "Mo", "Mo", "Mo", "Mo", "Mo", "Mo", "Mo", "Mo", "Mo", "Mo", "Mo", "Mo", "Mo", "Mo", "Mo", "Mo", "Mo", "Mo", "Mo", "Mo", "Mo", "Mo", "Mo", "Mo", "Mo", "Mo", "Mo", "Mo", "Mo", "Mo", "Mo", "Mo", "Mo", "Mo", "As"], "cell": [[9.4533, 0.0, 0.0], [0.0, 9.964653, 0.0], [0.0, 0.0, 18.447028]], "positions": [[1.569894, 3.237428, 14.530413], [3.244655, 1.242722, 15.430104], [3.242072, 4.254796, 16.441079], [1.682916, 2.24625, 17.442761], [0.12202, 0.269053, 18.406329], [3.247303, 3.257576, 0.958949], [1.698593, 1.260662, 1.986679], [1.577386, 4.263825, 2.905719], [3.443193, 2.332124, 4.115366], [1.966091, 0.285896, 13.335655], [2.364154, 3.238602, 12.144413], [0.689486, 1.243454, 11.239887], [3.843549, 4.252176, 10.232572], [2.252849, 2.247509, 9.238925], [0.663698, 0.269053, 8.263042], [3.816653, 3.253358, 7.26976], [2.214068, 1.290264, 6.26706], [2.322702, 4.29511, 5.339106], [3.144603, 8.218201, 14.52878], [4.819313, 6.222852, 15.431161], [4.821463, 9.237609, 16.433401], [3.25468, 7.223297, 17.441069], [1.681845, 5.247332, 18.419656], [4.839304, 8.204439, 0.930148], [3.254601, 6.247827, 1.993412], [3.173974, 9.196501, 2.897908], [5.119509, 7.179372, 4.111171], [3.542886, 5.271851, 13.335123], [3.94189, 8.21561, 12.147411], [2.264295, 6.223019, 11.241965], [5.417554, 9.237609, 10.235969], [3.832014, 7.218675, 9.249666], [2.252743, 5.241359, 8.266695], [5.399713, 8.204439, 7.292193], [3.841371, 6.235865, 6.264114], [3.714793, 9.098709, 5.509055], [4.716466, 3.239913, 14.519975], [6.399353, 1.245069, 15.41759], [6.395467, 4.252176, 16.436798], [4.831448, 2.256568, 17.404582], [3.256659, 0.26317, 18.403244], [6.422363, 3.253358, 0.952582], [4.846929, 1.31174, 1.802866], [4.742674, 4.272441, 2.894041], [6.795825, 2.332124, 4.106976], [5.119509, 0.28319, 13.334685], [5.522553, 3.239913, 12.149396], [3.839665, 1.245069, 11.25178], [6.996945, 4.254796, 10.228291], [5.407571, 2.256568, 9.264789], [3.811226, 0.267035, 8.301981], [6.991713, 3.257576, 7.263393], [5.392089, 1.31174, 6.419475], [5.496345, 4.272441, 5.328302], [6.297129, 8.21561, 14.52196], [7.974722, 6.223019, 15.427405], [7.977736, 9.237637, 16.424], [6.407004, 7.218675, 17.419704], [4.828913, 5.240691, 18.409757], [8.043216, 8.189866, 0.892775], [6.397646, 6.235865, 1.958228], [6.524225, 9.098709, 2.713288], [8.291595, 7.193711, 4.109992], [6.696131, 5.271851, 13.334248], [7.094415, 8.218201, 12.140591], [5.419704, 6.222852, 11.238209], [8.566259, 9.234908, 10.228733], [6.984339, 7.223297, 9.228302], [5.410105, 5.240691, 8.259614], [8.544191, 8.217437, 7.256454], [6.984417, 6.247827, 6.22893], [7.065045, 9.196501, 5.324435], [7.874864, 3.238602, 14.524958], [0.096231, 1.243454, 15.429483], [0.094905, 4.250847, 16.442195], [7.986169, 2.247509, 17.430446], [6.427792, 0.267035, 18.36739], [0.112888, 3.245307, 0.970504], [8.024949, 1.290264, 1.955282], [7.916317, 4.29511, 2.883237], [0.392859, 2.199112, 4.111171], [8.272926, 0.285896, 13.333715], [8.669125, 3.237428, 12.138958], [6.994362, 1.242722, 11.239266], [0.690811, 4.250847, 10.227175], [8.556102, 2.24625, 9.22661], [6.982359, 0.26317, 8.266126], [0.672828, 3.245307, 7.251838], [8.540424, 1.260662, 6.235663], [8.661633, 4.263825, 5.316624], [-0.000619, 8.218893, 14.529891], [1.671172, 6.221852, 15.434863], [1.672757, 9.234908, 16.440637], [0.11596, 7.215623, 17.42853], [7.986275, 5.241359, 18.402676], [1.694826, 8.217437, 0.965887], [0.112759, 6.250451, 1.979787], [0.046719, 9.237232, 2.893515], [1.947423, 7.193711, 4.112351], [0.392859, 5.26868, 13.334685], [0.786338, 8.218893, 12.13948], [8.567845, 6.221852, 11.234507], [2.26128, 9.237637, 10.24537], [0.669759, 7.215623, 9.240841], [8.557173, 5.247332, 8.249715], [2.1958, 8.189866, 7.329567], [0.672958, 6.250451, 6.242554], [0.738999, 9.237232, 5.328828], [5.119509, 0.457681, 4.111171]]}, "relaxed_by_dft_angstrom": {"symbols": ["Mo", "Mo", "Mo", "Mo", "Mo", "Mo", "Mo", "Mo", "Mo", "Mo", "Mo", "Mo", "Mo", "Mo", "Mo", "Mo", "Mo", "Mo", "Mo", "Mo", "Mo", "Mo", "Mo", "Mo", "Mo", "Mo", "Mo", "Mo", "Mo", "Mo", "Mo", "Mo", "Mo", "Mo", "Mo", "Mo", "Mo", "Mo", "Mo", "Mo", "Mo", "Mo", "Mo", "Mo", "Mo", "Mo", "Mo", "Mo", "Mo", "Mo", "Mo", "Mo", "Mo", "Mo", "Mo", "Mo", "Mo", "Mo", "Mo", "Mo", "Mo", "Mo", "Mo", "Mo", "Mo", "Mo", "Mo", "Mo", "Mo", "Mo", "Mo", "Mo", "Mo", "Mo", "Mo", "Mo", "Mo", "Mo", "Mo", "Mo", "Mo", "Mo", "Mo", "Mo", "Mo", "Mo", "Mo", "Mo", "Mo", "Mo", "Mo", "Mo", "Mo", "Mo", "Mo", "Mo", "Mo", "Mo", "Mo", "Mo", "Mo", "Mo", "Mo", "Mo", "Mo", "Mo", "Mo", "Mo", "As"], "cell": [[9.4533, 0.0, 0.0], [0.0, 9.964653, 0.0], [0.0, 0.0, 18.447028]], "positions": [[1.567074, 3.240505, 14.528852], [3.246986, 1.243004, 15.425164], [3.238334, 4.253048, 16.437106], [1.681025, 2.245969, 17.437958], [0.120626, 0.267946, 18.400131], [3.243046, 3.259398, 0.962158], [1.702651, 1.266008, 1.977088], [1.580073, 4.263543, 2.91157], [3.427036, 2.318182, 4.101098], [1.965052, 0.294467, 13.334921], [2.367724, 3.241899, 12.149798], [0.687236, 1.245371, 11.240465], [3.84647, 4.249719, 10.23395], [2.258556, 2.244769, 9.24457], [0.665091, 0.267946, 8.269239], [3.822972, 3.250008, 7.262389], [2.211934, 1.28674, 6.278069], [2.321483, 4.293203, 5.347742], [3.141841, 8.218185, 14.524818], [4.822082, 6.223499, 15.431112], [4.817311, 9.239369, 16.425791], [3.253963, 7.22061, 17.436943], [1.679835, 5.244816, 18.416258], [4.836948, 8.208892, 0.924008], [3.253725, 6.250457, 1.990736], [3.194306, 9.201861, 2.891616], [5.119509, 7.21777, 4.111171], [3.543827, 5.276067, 13.333073], [3.944011, 8.214566, 12.147562], [2.262598, 6.222091, 11.245225], [5.421706, 9.239369, 10.24358], [3.833232, 7.213685, 9.246713], [2.255119, 5.242653, 8.272244], [5.402069, 8.208892, 7.298334], [3.845858, 6.228411, 6.26253], [3.692415, 9.089467, 5.517838], [4.713678, 3.241441, 14.518806], [6.401812, 1.245551, 15.411442], [6.392547, 4.249719, 16.435421], [4.827505, 2.253198, 17.405187], [3.257128, 0.267368, 18.395753], [6.416045, 3.250008, 0.959954], [4.855252, 1.312671, 1.809721], [4.74181, 4.270946, 2.891495], [6.811981, 2.318182, 4.121244], [5.119509, 0.281357, 13.334685], [5.52534, 3.241441, 12.150564], [3.837206, 1.245551, 11.257928], [7.000684, 4.253048, 10.232264], [5.411513, 2.253198, 9.264183], [3.813552, 0.263488, 8.306169], [6.995972, 3.259398, 7.260184], [5.383766, 1.312671, 6.412621], [5.497207, 4.270946, 5.330847], [6.295007, 8.214566, 14.521808], [7.97642, 6.222091, 15.424145], [7.973349, 9.235577, 16.419089], [6.405786, 7.213685, 17.422657], [4.825208, 5.239641, 18.4052], [8.036739, 8.183152, 0.89306], [6.393159, 6.228411, 1.959812], [6.546603, 9.089467, 2.704505], [8.289945, 7.200407, 4.117551], [6.695191, 5.276067, 13.336297], [7.097177, 8.218185, 12.144552], [5.416936, 6.223499, 11.238258], [8.571835, 9.23492, 10.236501], [6.985054, 7.22061, 9.232427], [5.41381, 5.239641, 8.26417], [8.547357, 8.220147, 7.256619], [6.985293, 6.250457, 6.231606], [7.044711, 9.201861, 5.330726], [7.871294, 3.241899, 14.519573], [0.098482, 1.245371, 15.428905], [0.092867, 4.250211, 16.43958], [7.980461, 2.244769, 17.4248], [6.425465, 0.263488, 18.363202], [0.107883, 3.248196, 0.972429], [8.027084, 1.28674, 1.944273], [7.917535, 4.293203, 2.8746], [0.392859, 2.182753, 4.111171], [8.273966, 0.294467, 13.334449], [8.671944, 3.240505, 12.140518], [6.992032, 1.243004, 11.244206], [0.69285, 4.250211, 10.22979], [8.557993, 2.245969, 9.231412], [6.98189, 0.267368, 8.273617], [0.677835, 3.248196, 7.249913], [8.536367, 1.266008, 6.245254], [8.658945, 4.263543, 5.310773], [-0.007996, 8.222689, 14.524949], [1.672708, 6.221434, 15.434052], [1.667183, 9.23492, 16.432869], [0.114123, 7.218413, 17.425455], [7.983899, 5.242653, 18.397126], [1.691661, 8.220147, 0.965723], [0.113498, 6.250281, 1.977752], [0.04842, 9.229432, 2.891597], [1.949073, 7.200407, 4.104791], [0.392859, 5.273964, 13.334685], [0.793714, 8.222689, 12.144422], [8.56631, 6.221434, 11.235319], [2.265669, 9.235577, 10.250281], [0.671595, 7.218413, 9.243915], [8.559182, 5.244816, 8.253112], [2.202279, 8.183152, 7.329283], [0.67222, 6.250281, 6.24459], [0.737298, 9.229432, 5.330745], [5.119509, 0.465736, 4.111171]]}}, {"cell": "clean Σ5(210) tilt boundary", "k_mesh": [4, 5, 2], "energy_eV": -417259.3642981963, "stress_GPa": [[2.1112, -0.0, -0.0], [-0.0, 2.8849, 0.6803], [-0.0, 0.6803, 0.0646]], "total_site_moment_bohr_magnetons": 0.0, "start_made_by": "relaxation in the learned potential PET-OMat", "start_angstrom": {"symbols": ["Mo", "Mo", "Mo", "Mo", "Mo", "Mo", "Mo", "Mo", "Mo", "Mo", "Mo", "Mo", "Mo", "Mo", "Mo", "Mo", "Mo", "Mo", "Mo", "Mo", "Mo", "Mo", "Mo", "Mo", "Mo", "Mo", "Mo", "Mo", "Mo", "Mo", "Mo", "Mo", "Mo", "Mo", "Mo", "Mo", "Mo", "Mo", "Mo", "Mo", "Mo", "Mo", "Mo", "Mo", "Mo", "Mo", "Mo", "Mo", "Mo", "Mo", "Mo", "Mo", "Mo", "Mo", "Mo", "Mo", "Mo", "Mo", "Mo", "Mo", "Mo", "Mo", "Mo", "Mo", "Mo", "Mo", "Mo", "Mo", "Mo", "Mo", "Mo", "Mo", "Mo", "Mo", "Mo", "Mo", "Mo", "Mo", "Mo", "Mo", "Mo", "Mo", "Mo", "Mo"], "cell": [[9.4533, 0.0, 0.0], [0.0, 7.046074, -0.0], [0.0, -3.053299, 20.233088]], "positions": [[2.997783, 3.640136, 15.778866], [1.420515, 1.489416, 16.31053], [2.972782, -0.55738, 17.06934], [1.408091, 4.330616, 17.81642], [2.986838, 2.212335, 18.487894], [1.411616, 0.116367, 19.184777], [2.984653, -1.9943, 19.892651], [1.409103, 5.977842, 0.371061], [2.987166, 3.867176, 1.078935], [1.411288, 1.771207, 1.775817], [2.983641, -0.347074, 2.447291], [1.397232, 4.540922, 3.194372], [2.996065, 2.494126, 3.953182], [1.422233, 0.343406, 4.484846], [1.345103, -1.209489, 15.034734], [1.476311, 3.193314, 13.77445], [9.368434, 0.974636, 13.608447], [1.586668, -1.137845, 12.573951], [9.403434, 3.758377, 11.776877], [1.529087, 1.619054, 11.233586], [9.423526, -0.430827, 10.546249], [1.545776, 4.414369, 9.717463], [9.406837, 2.364488, 9.030125], [1.525684, 0.225165, 8.486834], [0.011118, 5.121387, 7.689761], [1.490684, 3.008906, 6.655264], [9.354061, 0.790228, 6.489261], [2.920653, 5.193031, 5.228978], [6.148883, 3.640136, 15.778866], [4.571615, 1.489416, 16.31053], [6.123882, -0.55738, 17.06934], [4.559191, 4.330616, 17.81642], [6.137938, 2.212335, 18.487894], [4.562716, 0.116367, 19.184777], [6.135753, -1.9943, 19.892651], [4.560203, 5.977842, 0.371061], [6.138266, 3.867176, 1.078935], [4.562388, 1.771207, 1.775817], [6.134741, -0.347074, 2.447291], [4.548332, 4.540922, 3.194372], [6.147165, 2.494126, 3.953182], [4.573333, 0.343406, 4.484846], [4.496203, -1.209489, 15.034734], [4.627411, 3.193314, 13.77445], [3.066234, 0.974636, 13.608447], [4.737768, -1.137845, 12.573951], [3.101234, 3.758377, 11.776877], [4.680187, 1.619054, 11.233586], [3.121326, -0.430827, 10.546249], [4.696876, 4.414369, 9.717463], [3.104637, 2.364488, 9.030125], [4.676784, 0.225165, 8.486834], [3.162218, 5.121387, 7.689761], [4.641784, 3.008906, 6.655264], [3.051861, 0.790228, 6.489261], [6.071753, 5.193031, 5.228978], [9.299983, 3.640136, 15.778866], [7.722715, 1.489416, 16.31053], [9.274982, -0.55738, 17.06934], [7.710291, 4.330616, 17.81642], [9.289038, 2.212335, 18.487894], [7.713816, 0.116367, 19.184777], [9.286853, -1.9943, 19.892651], [7.711303, 5.977842, 0.371061], [9.289366, 3.867176, 1.078935], [7.713488, 1.771207, 1.775817], [9.285841, -0.347074, 2.447291], [7.699432, 4.540922, 3.194372], [9.298265, 2.494126, 3.953182], [7.724433, 0.343406, 4.484846], [7.647303, -1.209489, 15.034734], [7.778511, 3.193314, 13.77445], [6.217334, 0.974636, 13.608447], [7.888868, -1.137845, 12.573951], [6.252334, 3.758377, 11.776877], [7.831287, 1.619054, 11.233586], [6.272426, -0.430827, 10.546249], [7.847976, 4.414369, 9.717463], [6.255737, 2.364488, 9.030125], [7.827884, 0.225165, 8.486834], [6.313318, 5.121387, 7.689761], [7.792884, 3.008906, 6.655264], [6.202961, 0.790228, 6.489261], [9.222853, 5.193031, 5.228978]]}, "relaxed_by_dft_angstrom": {"symbols": ["Mo", "Mo", "Mo", "Mo", "Mo", "Mo", "Mo", "Mo", "Mo", "Mo", "Mo", "Mo", "Mo", "Mo", "Mo", "Mo", "Mo", "Mo", "Mo", "Mo", "Mo", "Mo", "Mo", "Mo", "Mo", "Mo", "Mo", "Mo", "Mo", "Mo", "Mo", "Mo", "Mo", "Mo", "Mo", "Mo", "Mo", "Mo", "Mo", "Mo", "Mo", "Mo", "Mo", "Mo", "Mo", "Mo", "Mo", "Mo", "Mo", "Mo", "Mo", "Mo", "Mo", "Mo", "Mo", "Mo", "Mo", "Mo", "Mo", "Mo", "Mo", "Mo", "Mo", "Mo", "Mo", "Mo", "Mo", "Mo", "Mo", "Mo", "Mo", "Mo", "Mo", "Mo", "Mo", "Mo", "Mo", "Mo", "Mo", "Mo", "Mo", "Mo", "Mo", "Mo"], "cell": [[9.4533, 0.0, 0.0], [0.0, 7.046074, 0.0], [0.0, -3.053299, 20.233088]], "positions": [[2.954539, 3.603822, 15.80185], [1.395892, 1.450351, 16.31299], [2.915157, -0.58458, 17.067866], [1.364966, 4.325785, 17.814678], [2.950247, 2.198098, 18.488725], [1.375812, 0.106427, 19.184645], [2.944017, -1.994581, 19.902513], [1.368467, 5.978123, 0.361198], [2.951362, 3.877115, 1.079066], [1.374697, 1.785444, 1.774987], [2.940516, -0.342243, 2.449033], [1.339607, 4.568123, 3.195846], [2.971442, 2.533191, 3.950722], [1.378989, 0.37972, 4.461862], [1.226199, -1.214053, 15.004457], [1.498674, 3.257589, 13.785637], [9.393061, 1.011698, 13.588055], [1.709827, -1.13447, 12.574357], [9.481789, 3.753177, 11.771745], [1.596245, 1.622353, 11.228971], [9.508416, -0.436899, 10.548384], [1.630666, 4.420441, 9.715327], [9.473995, 2.361189, 9.034741], [1.604039, 0.230365, 8.491966], [0.134277, 5.118012, 7.689355], [1.515311, 2.971844, 6.675657], [9.376424, 0.725953, 6.478075], [2.801749, 5.197595, 5.259254], [6.105639, 3.603822, 15.80185], [4.546992, 1.450351, 16.31299], [6.066257, -0.58458, 17.067866], [4.516066, 4.325785, 17.814678], [6.101347, 2.198098, 18.488725], [4.526912, 0.106427, 19.184645], [6.095117, -1.994581, 19.902513], [4.519567, 5.978123, 0.361198], [6.102462, 3.877115, 1.079066], [4.525797, 1.785444, 1.774987], [6.091616, -0.342243, 2.449033], [4.490707, 4.568123, 3.195846], [6.122542, 2.533191, 3.950722], [4.530089, 0.37972, 4.461862], [4.377299, -1.214053, 15.004457], [4.649774, 3.257589, 13.785637], [3.090861, 1.011698, 13.588055], [4.860927, -1.13447, 12.574357], [3.179589, 3.753177, 11.771745], [4.747345, 1.622353, 11.228971], [3.206216, -0.436899, 10.548384], [4.781766, 4.420441, 9.715327], [3.171795, 2.361189, 9.034741], [4.755139, 0.230365, 8.491966], [3.285377, 5.118012, 7.689355], [4.666411, 2.971844, 6.675657], [3.074224, 0.725953, 6.478075], [5.952849, 5.197595, 5.259254], [9.256739, 3.603822, 15.80185], [7.698092, 1.450351, 16.31299], [9.217357, -0.58458, 17.067866], [7.667166, 4.325785, 17.814678], [9.252447, 2.198098, 18.488725], [7.678012, 0.106427, 19.184645], [9.246217, -1.994581, 19.902513], [7.670667, 5.978123, 0.361198], [9.253562, 3.877115, 1.079066], [7.676897, 1.785444, 1.774987], [9.242716, -0.342243, 2.449033], [7.641807, 4.568123, 3.195846], [9.273642, 2.533191, 3.950722], [7.681189, 0.37972, 4.461862], [7.528399, -1.214053, 15.004457], [7.800874, 3.257589, 13.785637], [6.241961, 1.011698, 13.588055], [8.012027, -1.13447, 12.574357], [6.330689, 3.753177, 11.771745], [7.898445, 1.622353, 11.228971], [6.357316, -0.436899, 10.548384], [7.932866, 4.420441, 9.715327], [6.322895, 2.361189, 9.034741], [7.906239, 0.230365, 8.491966], [6.436477, 5.118012, 7.689355], [7.817511, 2.971844, 6.675657], [6.225324, 0.725953, 6.478075], [9.103949, 5.197595, 5.259254]]}}, {"cell": "Σ5(210) tilt boundary with one As", "site": "interstitial, 10 neighbours at 2.47–3.02 Å and the next at 3.96", "energy_from_the_grain_eV": -1.666, "k_mesh": [4, 5, 2], "energy_eV": -422125.09382302745, "stress_GPa": [[-0.7215, 0.0683, -0.9962], [0.0683, 0.987, 0.5645], [-0.9962, 0.5645, -3.3819]], "total_site_moment_bohr_magnetons": 0.0, "start_made_by": "relaxation in the learned potential PET-OMat", "start_angstrom": {"symbols": ["Mo", "Mo", "Mo", "Mo", "Mo", "Mo", "Mo", "Mo", "Mo", "Mo", "Mo", "Mo", "Mo", "Mo", "Mo", "Mo", "Mo", "Mo", "Mo", "Mo", "Mo", "Mo", "Mo", "Mo", "Mo", "Mo", "Mo", "Mo", "Mo", "Mo", "Mo", "Mo", "Mo", "Mo", "Mo", "Mo", "Mo", "Mo", "Mo", "Mo", "Mo", "Mo", "Mo", "Mo", "Mo", "Mo", "Mo", "Mo", "Mo", "Mo", "Mo", "Mo", "Mo", "Mo", "Mo", "Mo", "Mo", "Mo", "Mo", "Mo", "Mo", "Mo", "Mo", "Mo", "Mo", "Mo", "Mo", "Mo", "Mo", "Mo", "Mo", "Mo", "Mo", "Mo", "Mo", "Mo", "Mo", "Mo", "Mo", "Mo", "Mo", "Mo", "Mo", "Mo", "As"], "cell": [[9.4533, 0.0, 0.0], [0.0, 7.046074, 0.0], [0.0, -3.053299, 20.233088]], "positions": [[2.98777, 3.504214, 15.941338], [1.430374, 1.353635, 16.337051], [2.971778, -0.679444, 16.990472], [1.405609, 4.263951, 17.857792], [2.992404, 2.102547, 18.528371], [1.439878, 0.036166, 19.227799], [2.986295, -2.073995, 19.923413], [1.412928, 5.899229, 0.395581], [2.991309, 3.802832, 1.111808], [1.417097, 1.711156, 1.797441], [2.982168, -0.408265, 2.468994], [1.39089, 4.499159, 3.218318], [2.998647, 2.470654, 3.945114], [1.406437, 0.314983, 4.479978], [0.696994, -1.128256, 14.963754], [1.479131, 3.262951, 13.792068], [9.344594, 1.125944, 13.460409], [1.547921, -1.014984, 12.387767], [9.412141, 3.886417, 11.764514], [1.537608, 1.749941, 11.194831], [9.410988, -0.290241, 10.485861], [1.542723, 4.538427, 9.674181], [9.403863, 2.501331, 8.997407], [1.535083, 0.359611, 8.454966], [0.002708, 5.249902, 7.707521], [1.478159, 3.09655, 6.730335], [9.364836, 0.822968, 6.46103], [2.886987, 5.1866, 5.259054], [6.16612, 3.490155, 15.881373], [4.579892, 1.354393, 16.338149], [6.145664, -0.692437, 17.286611], [4.566672, 4.263897, 17.858298], [6.138222, 2.110379, 18.548483], [4.54515, 0.034433, 19.231087], [6.132457, -2.092364, 19.983383], [4.558755, 5.899851, 0.396055], [6.135389, 3.804032, 1.132953], [4.560891, 1.708131, 1.800444], [6.130311, -0.418324, 2.497032], [4.537825, 4.499028, 3.226813], [6.148749, 2.465867, 3.94625], [4.555064, 0.307687, 4.492884], [5.129898, -1.126023, 14.965922], [4.635076, 3.265568, 13.791255], [3.059936, 1.010418, 13.913221], [4.772384, -1.015841, 12.385681], [3.114187, 3.846546, 11.710066], [4.669944, 1.752947, 11.189585], [3.12357, -0.301344, 10.449945], [4.707357, 4.537887, 9.671877], [3.107687, 2.496355, 8.985308], [4.692248, 0.37769, 8.449192], [3.176038, 5.250202, 7.691076], [4.621341, 3.052385, 6.302386], [3.040894, 0.818844, 6.454752], [6.037722, 5.177051, 5.30034], [9.263253, 3.489922, 15.88214], [7.732033, 1.343039, 16.326555], [9.250942, -0.692206, 17.284485], [7.712107, 4.235313, 17.894056], [9.297914, 2.111075, 18.548018], [7.718319, 0.039039, 19.283683], [9.294065, -2.088821, 19.984361], [7.711717, 5.897623, 0.413052], [9.297367, 3.80532, 1.129215], [7.716019, 1.703568, 1.815362], [9.283969, -0.415197, 2.487462], [7.692078, 4.497552, 3.237197], [9.306297, 2.471402, 3.950796], [7.707736, 0.304329, 4.497889], [7.640052, -1.139664, 15.049685], [7.783762, 3.459111, 13.806128], [6.225947, 1.128305, 13.452175], [7.885177, -1.011933, 12.555807], [6.270132, 3.885274, 11.761627], [7.829065, 1.776693, 11.203079], [6.2872, -0.285583, 10.486833], [7.85172, 4.557666, 9.716123], [6.258748, 2.507079, 8.979302], [7.847859, 0.388316, 8.459638], [6.342643, 5.25111, 7.726539], [7.788681, 3.057106, 6.293908], [6.20686, 0.809525, 6.462747], [9.206832, 5.1889, 5.27224], [3.034673, -1.763944, 14.129502]]}, "relaxed_by_dft_angstrom": {"symbols": ["Mo", "Mo", "Mo", "Mo", "Mo", "Mo", "Mo", "Mo", "Mo", "Mo", "Mo", "Mo", "Mo", "Mo", "Mo", "Mo", "Mo", "Mo", "Mo", "Mo", "Mo", "Mo", "Mo", "Mo", "Mo", "Mo", "Mo", "Mo", "Mo", "Mo", "Mo", "Mo", "Mo", "Mo", "Mo", "Mo", "Mo", "Mo", "Mo", "Mo", "Mo", "Mo", "Mo", "Mo", "Mo", "Mo", "Mo", "Mo", "Mo", "Mo", "Mo", "Mo", "Mo", "Mo", "Mo", "Mo", "Mo", "Mo", "Mo", "Mo", "Mo", "Mo", "Mo", "Mo", "Mo", "Mo", "Mo", "Mo", "Mo", "Mo", "Mo", "Mo", "Mo", "Mo", "Mo", "Mo", "Mo", "Mo", "Mo", "Mo", "Mo", "Mo", "Mo", "Mo", "As"], "cell": [[9.4533, 0.0, 0.0], [0.0, 7.046074, 0.0], [0.0, -3.053299, 20.233088]], "positions": [[3.022518, 3.53104, 15.922799], [1.43996, 1.379587, 16.341377], [3.014834, -0.647659, 16.956751], [1.42703, 4.263129, 17.85458], [2.997557, 2.10029, 18.522083], [1.441396, 0.032908, 19.227857], [2.987089, -2.079463, 19.912738], [1.409587, 5.891042, 0.400185], [2.981176, 3.789275, 1.105741], [1.401601, 1.693815, 1.803363], [2.961099, -0.417453, 2.472416], [1.366897, 4.477404, 3.22719], [2.966052, 2.43227, 3.945286], [1.374078, 0.282672, 4.499989], [0.820054, -1.130319, 15.003817], [1.493044, 3.205651, 13.783552], [9.361476, 1.097741, 13.449804], [1.481819, -1.004246, 12.38906], [9.390416, 3.910708, 11.772984], [1.524558, 1.767924, 11.186018], [9.396007, -0.271495, 10.478805], [1.553639, 4.553617, 9.670886], [9.39969, 2.539092, 9.001021], [1.533274, 0.374717, 8.46523], [0.067403, 5.268643, 7.694614], [1.461718, 3.119712, 6.715645], [9.342126, 0.859521, 6.47418], [2.833792, 5.168259, 5.249555], [6.202659, 3.524692, 15.859129], [4.606063, 1.392506, 16.346019], [6.182774, -0.669858, 17.297257], [4.592191, 4.264716, 17.857145], [6.146953, 2.115494, 18.543725], [4.545862, 0.03256, 19.234099], [6.134006, -2.100491, 19.978051], [4.557566, 5.893714, 0.40066], [6.122674, 3.789575, 1.129649], [4.543435, 1.690415, 1.806396], [6.10774, -0.428427, 2.499166], [4.517581, 4.478778, 3.231834], [6.112981, 2.425082, 3.948723], [4.521779, 0.27023, 4.510961], [5.28126, -1.080327, 15.006445], [4.642258, 3.210608, 13.787694], [3.064675, 0.995902, 13.911513], [4.690557, -1.010232, 12.387265], [3.08783, 3.870069, 11.734106], [4.67295, 1.772746, 11.183318], [3.104738, -0.281677, 10.469023], [4.718874, 4.561835, 9.660918], [3.099429, 2.522426, 8.987789], [4.69288, 0.407598, 8.463314], [3.242344, 5.279339, 7.674362], [4.593255, 3.053377, 6.286682], [3.013666, 0.835736, 6.472894], [5.993639, 5.163455, 5.278782], [9.310281, 3.507925, 15.861922], [7.739981, 1.361309, 16.334116], [9.294338, -0.669903, 17.284684], [7.737564, 4.228791, 17.898203], [9.304116, 2.11291, 18.542171], [7.72362, 0.031354, 19.286173], [9.293811, -2.097691, 19.976845], [7.709047, 5.888017, 0.420223], [9.289429, 3.791161, 1.128369], [7.696816, 1.683462, 1.81971], [9.262542, -0.425899, 2.488168], [7.664911, 4.471904, 3.235873], [9.265694, 2.433895, 3.945961], [7.678391, 0.26571, 4.517122], [7.769368, -1.197342, 15.083861], [7.792053, 3.360805, 13.79635], [6.229463, 1.105576, 13.438447], [7.823628, -1.014709, 12.556925], [6.236404, 3.915578, 11.771141], [7.822394, 1.792852, 11.187438], [6.268041, -0.271237, 10.482339], [7.863746, 4.574168, 9.708861], [6.252794, 2.542973, 8.987447], [7.849144, 0.412098, 8.462913], [6.400851, 5.264881, 7.695531], [7.769537, 3.064324, 6.272004], [6.177223, 0.821969, 6.476069], [9.153929, 5.169139, 5.247231], [3.068306, -1.760931, 14.146657]]}}, {"cell": "Σ5(210) tilt boundary with one As", "site": "in place of one Mo, 0.2 Å from site 3, 10 neighbours at 2.55–3.18 Å and the next at 3.38", "energy_from_the_grain_eV": -1.354, "k_mesh": [4, 5, 2], "energy_eV": -417157.34042951785, "stress_GPa": [[1.9211, -0.0001, 0.4489], [-0.0001, 2.9773, 1.0108], [0.4489, 1.0108, -0.1174]], "total_site_moment_bohr_magnetons": 0.0, "start_made_by": "relaxation in the learned potential PET-OMat", "start_angstrom": {"symbols": ["Mo", "Mo", "Mo", "Mo", "Mo", "Mo", "Mo", "Mo", "Mo", "Mo", "Mo", "Mo", "Mo", "Mo", "Mo", "Mo", "Mo", "Mo", "Mo", "Mo", "Mo", "Mo", "Mo", "Mo", "Mo", "Mo", "Mo", "Mo", "Mo", "Mo", "Mo", "Mo", "Mo", "Mo", "Mo", "Mo", "Mo", "Mo", "Mo", "Mo", "Mo", "Mo", "Mo", "Mo", "Mo", "Mo", "Mo", "Mo", "Mo", "Mo", "Mo", "Mo", "Mo", "Mo", "Mo", "As", "Mo", "Mo", "Mo", "Mo", "Mo", "Mo", "Mo", "Mo", "Mo", "Mo", "Mo", "Mo", "Mo", "Mo", "Mo", "Mo", "Mo", "Mo", "Mo", "Mo", "Mo", "Mo", "Mo", "Mo", "Mo", "Mo", "Mo", "Mo"], "cell": [[9.4533, 0.0, 0.0], [0.0, 7.046074, 0.0], [0.0, -3.053299, 20.233088]], "positions": [[2.973938, 3.626058, 15.801516], [1.415638, 1.473246, 16.317884], [2.950029, -0.555834, 17.069124], [1.394132, 4.355464, 17.812116], [2.980912, 2.230728, 18.493829], [1.40628, 0.14045, 19.175401], [2.977294, -1.954079, 19.903947], [1.401693, 6.026794, 0.348659], [2.984001, 3.914749, 1.076969], [1.407811, 1.839232, 1.771055], [2.978207, -0.300603, 2.441629], [1.386306, 4.632091, 3.126993], [3.011377, 2.578437, 3.972886], [1.406296, 0.457908, 4.4438], [1.286591, -1.212063, 15.011677], [1.487167, 3.234303, 13.789065], [9.373049, 0.98453, 13.595821], [1.63858, -1.169503, 12.57445], [9.44565, 3.712482, 11.780507], [1.552232, 1.582496, 11.234763], [9.455861, -0.479603, 10.549737], [1.57509, 4.372593, 9.718379], [9.427456, 2.308715, 9.03911], [1.560753, 0.174544, 8.487546], [0.024673, 5.060025, 7.684339], [1.491462, 2.927407, 6.741145], [9.35665, 0.668366, 6.479706], [2.700478, 5.198622, 5.26573], [6.123636, 3.624628, 15.801389], [4.567805, 1.472785, 16.323857], [6.10036, -0.557509, 17.074976], [4.546281, 4.353809, 17.820202], [6.129982, 2.231549, 18.498313], [4.559417, 0.140877, 19.192938], [6.126003, -1.957202, 19.920598], [4.549949, 6.015754, 0.369744], [6.13225, 3.926361, 1.095104], [4.55613, 1.84558, 1.792844], [6.127692, -0.283446, 2.440589], [4.540148, 4.625422, 3.245574], [6.151062, 2.559933, 3.970162], [4.558041, 0.380585, 4.444194], [4.439671, -1.209495, 15.01605], [4.63536, 3.235277, 13.793896], [3.070939, 0.984422, 13.595563], [4.787174, -1.170098, 12.577224], [3.135923, 3.713236, 11.781273], [4.703883, 1.586024, 11.236605], [3.153333, -0.478105, 10.552408], [4.729901, 4.382106, 9.730357], [3.129869, 2.310118, 9.040109], [4.71174, 0.191105, 8.49699], [3.21643, 5.062313, 7.698623], [4.639996, 2.91479, 6.692016], [3.080565, 0.677733, 6.478833], [6.059419, 5.200252, 5.278406], [9.273958, 3.626561, 15.800686], [7.716326, 1.473066, 16.322707], [9.250589, -0.555362, 17.066649], [7.694679, 4.354571, 17.81833], [9.280127, 2.230806, 18.492665], [7.704917, 0.14107, 19.189871], [9.275823, -1.953047, 19.901149], [7.704954, 6.017005, 0.364197], [9.284338, 3.915027, 1.074649], [7.711296, 1.845053, 1.786229], [9.278149, -0.297919, 2.434945], [7.681477, 4.625226, 3.220144], [9.293317, 2.572728, 3.969765], [7.713725, 0.395527, 4.439435], [7.582599, -1.209361, 15.013812], [7.791107, 3.234875, 13.793193], [6.221819, 0.99213, 13.614906], [7.94613, -1.17001, 12.575084], [6.291334, 3.712293, 11.781963], [7.85513, 1.585439, 11.235707], [6.304606, -0.476635, 10.565258], [7.873005, 4.380607, 9.728045], [6.278601, 2.309571, 9.031527], [7.861514, 0.186158, 8.496765], [6.337348, 5.094465, 7.773447], [7.807218, 2.904509, 6.705547], [6.215947, 0.634368, 6.456082], [9.33857, 5.199397, 5.238421]]}, "relaxed_by_dft_angstrom": {"symbols": ["Mo", "Mo", "Mo", "Mo", "Mo", "Mo", "Mo", "Mo", "Mo", "Mo", "Mo", "Mo", "Mo", "Mo", "Mo", "Mo", "Mo", "Mo", "Mo", "Mo", "Mo", "Mo", "Mo", "Mo", "Mo", "Mo", "Mo", "Mo", "Mo", "Mo", "Mo", "Mo", "Mo", "Mo", "Mo", "Mo", "Mo", "Mo", "Mo", "Mo", "Mo", "Mo", "Mo", "Mo", "Mo", "Mo", "Mo", "Mo", "Mo", "Mo", "Mo", "Mo", "Mo", "Mo", "Mo", "As", "Mo", "Mo", "Mo", "Mo", "Mo", "Mo", "Mo", "Mo", "Mo", "Mo", "Mo", "Mo", "Mo", "Mo", "Mo", "Mo", "Mo", "Mo", "Mo", "Mo", "Mo", "Mo", "Mo", "Mo", "Mo", "Mo", "Mo", "Mo"], "cell": [[9.4533, 0.0, 0.0], [0.0, 7.046074, 0.0], [0.0, -3.053299, 20.233088]], "positions": [[2.942343, 3.664037, 15.789323], [1.378316, 1.505327, 16.316769], [2.910607, -0.522907, 17.062024], [1.355472, 4.379293, 17.802626], [2.946825, 2.258791, 18.490749], [1.37606, 0.167021, 19.171378], [2.943679, -1.932899, 19.898774], [1.37168, 6.052098, 0.346305], [2.951531, 3.934381, 1.074854], [1.385373, 1.860316, 1.762438], [2.951082, -0.286475, 2.448071], [1.36164, 4.644144, 3.146828], [2.997996, 2.616161, 3.990052], [1.386116, 0.465966, 4.421246], [1.227796, -1.197848, 15.011694], [1.484624, 3.19648, 13.782364], [9.394157, 0.96076, 13.645068], [1.73612, -1.217583, 12.593733], [9.487343, 3.663644, 11.771993], [1.595581, 1.52457, 11.243366], [9.519594, -0.527212, 10.55565], [1.625007, 4.331235, 9.74586], [9.476513, 2.256427, 9.041087], [1.6039, 0.131239, 8.484262], [0.115868, 5.019867, 7.694876], [1.532876, 2.909962, 6.763453], [9.390897, 0.639249, 6.481012], [2.589756, 5.262937, 5.334526], [6.090319, 3.663181, 15.787151], [4.528078, 1.504941, 16.324411], [6.059318, -0.522685, 17.058152], [4.505381, 4.377455, 17.811859], [6.092201, 2.26215, 18.490698], [4.522641, 0.164116, 19.191401], [6.093424, -1.928417, 19.906496], [4.514075, 6.044437, 0.370264], [6.100033, 3.945505, 1.078295], [4.531463, 1.873958, 1.806251], [6.110901, -0.2691, 2.434548], [4.513234, 4.642142, 3.264586], [6.135797, 2.586065, 3.955466], [4.56007, 0.371852, 4.451602], [4.371765, -1.194816, 15.012519], [4.634832, 3.197347, 13.788508], [3.090361, 0.96331, 13.650598], [4.8909, -1.215682, 12.595105], [3.18702, 3.667043, 11.777986], [4.751628, 1.526921, 11.243247], [3.214532, -0.517526, 10.57021], [4.787938, 4.339594, 9.726143], [3.182118, 2.265474, 9.057189], [4.743661, 0.133314, 8.488076], [3.195864, 5.033877, 7.752605], [4.692471, 2.937638, 6.736042], [3.121389, 0.728364, 6.467386], [6.145048, 5.299714, 5.189663], [9.241355, 3.665091, 15.781154], [7.677654, 1.505747, 16.317797], [9.21103, -0.520354, 17.051532], [7.654902, 4.382097, 17.801025], [9.245467, 2.258738, 18.4836], [7.670056, 0.168652, 19.174244], [9.246841, -1.925992, 19.884079], [7.671557, 6.052252, 0.339062], [9.261604, 3.937361, 1.063358], [7.682804, 1.871003, 1.763864], [9.261716, -0.272381, 2.411595], [7.661245, 4.643556, 3.128373], [9.29273, 2.587953, 3.974791], [7.725515, 0.442898, 4.415542], [7.527931, -1.195503, 15.006667], [7.781688, 3.199686, 13.783976], [6.24104, 0.966057, 13.680992], [8.040657, -1.215209, 12.585586], [6.335356, 3.659555, 11.770178], [7.901621, 1.521126, 11.240626], [6.369224, -0.531497, 10.568721], [7.923309, 4.32761, 9.729162], [6.326266, 2.26323, 9.04721], [7.884337, 0.10602, 8.487741], [6.344989, 5.05281, 7.719182], [7.86643, 2.873625, 6.794859], [6.236069, 0.724249, 6.463614], [9.192564, 5.186948, 5.232436]]}}, {"cell": "Σ5(210) tilt boundary with one As", "site": "in place of one Mo, 0.2 Å from site 4, 12 neighbours at 2.52–3.38 Å and the next at 3.93", "energy_from_the_grain_eV": -1.238, "k_mesh": [4, 5, 2], "energy_eV": -417157.21828689554, "stress_GPa": [[1.9817, -0.0128, 0.3624], [-0.0128, 2.7785, -0.1928], [0.3624, -0.1928, -0.6815]], "total_site_moment_bohr_magnetons": 0.0, "start_made_by": "relaxation in the learned potential PET-OMat", "start_angstrom": {"symbols": ["Mo", "Mo", "Mo", "Mo", "Mo", "Mo", "Mo", "Mo", "Mo", "Mo", "Mo", "Mo", "Mo", "Mo", "Mo", "Mo", "Mo", "Mo", "Mo", "Mo", "Mo", "Mo", "Mo", "Mo", "As", "Mo", "Mo", "Mo", "Mo", "Mo", "Mo", "Mo", "Mo", "Mo", "Mo", "Mo", "Mo", "Mo", "Mo", "Mo", "Mo", "Mo", "Mo", "Mo", "Mo", "Mo", "Mo", "Mo", "Mo", "Mo", "Mo", "Mo", "Mo", "Mo", "Mo", "Mo", "Mo", "Mo", "Mo", "Mo", "Mo", "Mo", "Mo", "Mo", "Mo", "Mo", "Mo", "Mo", "Mo", "Mo", "Mo", "Mo", "Mo", "Mo", "Mo", "Mo", "Mo", "Mo", "Mo", "Mo", "Mo", "Mo", "Mo", "Mo"], "cell": [[9.4533, 0.0, 0.0], [0.0, 7.046074, 0.0], [0.0, -3.053299, 20.233088]], "positions": [[2.989791, 3.575697, 15.825676], [1.433624, 1.419945, 16.313196], [2.974927, -0.630848, 17.097908], [1.414473, 4.278802, 17.835225], [2.996881, 2.145912, 18.498387], [1.422453, 0.052972, 19.198873], [2.99379, -2.057431, 19.922224], [1.41804, 5.912105, 0.375732], [3.000423, 3.811444, 1.088434], [1.422212, 1.712976, 1.786461], [2.99076, -0.411894, 2.464654], [1.398649, 4.495964, 3.213454], [3.008617, 2.451425, 3.952604], [1.413852, 0.294521, 4.487634], [1.336162, -1.202758, 15.024741], [1.474919, 3.332854, 13.79469], [9.360388, 1.073075, 13.542009], [1.585438, -1.047264, 12.593167], [9.41408, 3.852618, 11.778714], [1.525799, 1.730224, 11.229316], [9.420613, -0.32016, 10.5863], [1.531606, 4.520375, 9.70782], [9.402856, 2.450518, 9.018996], [1.540703, 0.313795, 8.533298], [0.005616, 5.180182, 7.704782], [1.500607, 2.97396, 6.280481], [9.358091, 0.685409, 6.513975], [2.89928, 5.151502, 5.278146], [6.141802, 3.575697, 15.825676], [4.584472, 1.420423, 16.314145], [6.127903, -0.630848, 17.097908], [4.565924, 4.279522, 17.834372], [6.148069, 2.145912, 18.498387], [4.573266, 0.054927, 19.201706], [6.143045, -2.057431, 19.922224], [4.568417, 5.911413, 0.376643], [6.14611, 3.811444, 1.088434], [4.572475, 1.713416, 1.787924], [6.141089, -0.411894, 2.464654], [4.551415, 4.493169, 3.218154], [6.160327, 2.451425, 3.952604], [4.565796, 0.299168, 4.49406], [4.490072, -1.20232, 15.027529], [4.631441, 3.328651, 13.805044], [3.056745, 1.080691, 13.583839], [4.732266, -1.048166, 12.592928], [3.111516, 3.836576, 11.786225], [4.676206, 1.716238, 11.239248], [3.119167, -0.345281, 10.573943], [4.693963, 4.513345, 9.756029], [3.091829, 2.449756, 9.027956], [4.68743, 0.327656, 8.518047], [3.228855, 5.200161, 7.740903], [4.633738, 3.034577, 6.774072], [3.0484, 0.749814, 6.489473], [6.080865, 5.151502, 5.278146], [9.292446, 3.573563, 15.828869], [7.73532, 1.419945, 16.313196], [9.278065, -0.630685, 17.098645], [7.717376, 4.278802, 17.835225], [9.299125, 2.143145, 18.500477], [7.724079, 0.052972, 19.198873], [9.295067, -2.058247, 19.915287], [7.718795, 5.912105, 0.375732], [9.299916, 3.80897, 1.093915], [7.722739, 1.712976, 1.786461], [9.292574, -0.415472, 2.459761], [7.704182, 4.495964, 3.213454], [9.311122, 2.435169, 3.94914], [7.717741, 0.294521, 4.487634], [7.643982, -1.202758, 15.024741], [7.787964, 3.332854, 13.79469], [6.210732, 1.080691, 13.583839], [7.879095, -1.047264, 12.593167], [6.263345, 3.836576, 11.786225], [7.826614, 1.730224, 11.229316], [6.268759, -0.345281, 10.573943], [7.85632, 4.520375, 9.70782], [6.260584, 2.449756, 9.027956], [7.834157, 0.313795, 8.533298], [6.235678, 5.200161, 7.740903], [7.766869, 2.97396, 6.280481], [6.214483, 0.749814, 6.489473], [9.216722, 5.162281, 5.218054]]}, "relaxed_by_dft_angstrom": {"symbols": ["Mo", "Mo", "Mo", "Mo", "Mo", "Mo", "Mo", "Mo", "Mo", "Mo", "Mo", "Mo", "Mo", "Mo", "Mo", "Mo", "Mo", "Mo", "Mo", "Mo", "Mo", "Mo", "Mo", "Mo", "As", "Mo", "Mo", "Mo", "Mo", "Mo", "Mo", "Mo", "Mo", "Mo", "Mo", "Mo", "Mo", "Mo", "Mo", "Mo", "Mo", "Mo", "Mo", "Mo", "Mo", "Mo", "Mo", "Mo", "Mo", "Mo", "Mo", "Mo", "Mo", "Mo", "Mo", "Mo", "Mo", "Mo", "Mo", "Mo", "Mo", "Mo", "Mo", "Mo", "Mo", "Mo", "Mo", "Mo", "Mo", "Mo", "Mo", "Mo", "Mo", "Mo", "Mo", "Mo", "Mo", "Mo", "Mo", "Mo", "Mo", "Mo", "Mo", "Mo"], "cell": [[9.4533, 0.0, 0.0], [0.0, 7.046074, 0.0], [0.0, -3.053299, 20.233088]], "positions": [[2.96372, 3.544496, 15.834272], [1.412057, 1.385891, 16.308488], [2.916255, -0.661957, 17.096548], [1.377549, 4.2544, 17.840193], [2.96444, 2.1156, 18.496164], [1.393038, 0.023868, 19.194371], [2.961923, -2.085826, 19.91454], [1.387755, 5.883592, 0.375526], [2.967377, 3.779794, 1.084312], [1.391397, 1.674971, 1.785719], [2.969735, -0.437852, 2.455951], [1.377952, 4.459853, 3.211903], [2.973892, 2.400288, 3.938973], [1.406806, 0.235077, 4.509122], [1.207138, -1.221018, 15.002272], [1.514859, 3.332461, 13.806732], [9.387567, 1.095508, 13.528271], [1.671032, -1.012277, 12.572129], [9.467697, 3.896814, 11.811074], [1.57224, 1.77905, 11.220885], [9.479897, -0.30074, 10.57087], [1.597208, 4.562528, 9.691255], [9.450461, 2.497292, 9.062521], [1.569307, 0.346118, 8.520243], [-0.039446, 5.231839, 7.75507], [1.501724, 3.024152, 6.209946], [9.366665, 0.817782, 6.514438], [2.95703, 5.126971, 5.212904], [6.117226, 3.551791, 15.834076], [4.562113, 1.392217, 16.30532], [6.069295, -0.660302, 17.100091], [4.528104, 4.254681, 17.839403], [6.118651, 2.117163, 18.496398], [4.543337, 0.027995, 19.19336], [6.108925, -2.088311, 19.918323], [4.541756, 5.882594, 0.373042], [6.117225, 3.779081, 1.085515], [4.547762, 1.679788, 1.781487], [6.122371, -0.442894, 2.468263], [4.543318, 4.462941, 3.195126], [6.143023, 2.40511, 3.944589], [4.553662, 0.269131, 4.503129], [4.367644, -1.21835, 15.024708], [4.649671, 3.33289, 13.815338], [3.082629, 1.087256, 13.562793], [4.813555, -1.011489, 12.599482], [3.161228, 3.878831, 11.788276], [4.720527, 1.75903, 11.243363], [3.182218, -0.311504, 10.563098], [4.759097, 4.553901, 9.746345], [3.135332, 2.503644, 9.016239], [4.736953, 0.358209, 8.537554], [3.342626, 5.259097, 7.686022], [4.665097, 3.079448, 6.785872], [3.05084, 0.801219, 6.507378], [5.995954, 5.134374, 5.278474], [9.271912, 3.541189, 15.839802], [7.713212, 1.393399, 16.305959], [9.22342, -0.659316, 17.101561], [7.680391, 4.254428, 17.84106], [9.267084, 2.115163, 18.502905], [7.69417, 0.025096, 19.197657], [9.262218, -2.089338, 19.910977], [7.691465, 5.88302, 0.380192], [9.267845, 3.778898, 1.092859], [7.696647, 1.675362, 1.790026], [9.269823, -0.442647, 2.462429], [7.697522, 4.459316, 3.221781], [9.28671, 2.393217, 3.929647], [7.715141, 0.22173, 4.511215], [7.533688, -1.207304, 15.024331], [7.811806, 3.356218, 13.819783], [6.232298, 1.103453, 13.594755], [7.96653, -1.006568, 12.597151], [6.301501, 3.875714, 11.814337], [7.88005, 1.781382, 11.260293], [6.320238, -0.301183, 10.595493], [7.901528, 4.566402, 9.791127], [6.300272, 2.485331, 9.038231], [7.862368, 0.39455, 8.557192], [6.392208, 5.242807, 7.756685], [7.732698, 3.010532, 6.163396], [6.202633, 0.771437, 6.49932], [9.258309, 5.165872, 5.239825]]}}], "run_times": ["r²SCAN equation of state in the DFT code (1 atoms): 13 s on 16 vCPUs (Intel Xeon).", "vibrations with the learned potential PET-OMat (128 atoms): 84 s on 16 vCPUs (AMD EPYC).", "search for sites, and vibrations, with the learned potential PET-OMat, 4 runs (84 to 128 atoms): 72 to 271 s each on 16 vCPUs (AMD EPYC, Intel Xeon).", "r²SCAN relaxation, 11 runs (84 to 128 atoms): 46 to 2,163 s each on 16 vCPUs (AMD EPYC, Intel Xeon).", "search for the boundary's structure with the learned potential PET-OMat, 3 runs (84 to 108 atoms): 34 to 50 s each on 16 vCPUs (AMD EPYC).", "r²SCAN relaxation, 2 runs (96 atoms): 144 to 608 s each on 60 vCPUs (AMD EPYC)."]}